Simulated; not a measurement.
{"material": "Mn in Au at 750 K", "family": "solutes at the grain boundaries of liners, plugs and other chip metals", "design": {"metal": "Au", "solute": "Mn", "kelvin": 750}, "subject": "A solute's segregation to high-angle grain boundaries of a metal", "method": "The DFT code: r²SCAN with PAW at 420 eV and Gaussian smearing of 0.2 eV, extrapolated to none, with spin where the host is Co, and a starting spin on solutes that may keep one. One solute lies in a crystal of 96 to 128 atoms, or at one of three high-angle boundaries in a periodic bicrystal of 80 to 112. The learned potential PET-OMat (or PET-MAD, for Ti, and for O and F in Co, Mo and W) picks up to four sites at each, and DFT relaxes them. The boundaries' widths, the harmonic vibrations and the thermal expansion come from such a potential. White and Coghlan's isotherm combines the sites. Each energy is corrected, from DFT's stress, for the strain that the cell would release if the grain could swell or the boundary widen. The boundary's stiffness is the potential's.", "check_against_measurements": {"summary": "No usable free energy of one solute was found measured in any of these metals, so the checks are on others. On fourteen pairs in Cu, Ni, Al, Pt and Nb, the change between two solutes was 0.28 eV off, against 0.46 for predicting no change, and on ten in Fe it was 0.55 against 0.35, mostly since P and S were 1.1 and 0.7 eV too strong, with nearly every large change in the right direction. The measured values were about 0.6 of ours, so the error grows with the strength. Four pairs in hcp metals were checked, which is too few for a verdict. Ca and Y in Mg (−0.37 and −0.25 eV) were near the −0.32 and −0.27 that we derived from single boundaries' profiles (Mouhib 2024, whose own value from the peak is about −0.16, and Robson 2016). Co and Cr in Zr were too strong by 1.2 and 0.5 eV, against tracer diffusion's −0.07 and 0 (Corvalán Moya 2007), and the cause is unchecked. In an as-grown Ru film, which needn't be at equilibrium, one impurity that segregates in our calculation wasn't enriched at the boundaries (Wang and co-workers). Nothing checks the deepest site or the added volume, and the clean boundaries' energies, which the reports print, failed a check against hot metals, by threefold in W and Mo.", "properties": {"free energy of segregation to the boundaries": {"bar": "unchecked", "least_change_taken_as_resolved": "0.7 eV"}}, "failed": {"a clean boundary's energy": "an error in a change of 0.60 in the logarithm, against a bar of 0.30 and 0.50 for predicting no change"}}, "limits": "Three ordered boundaries stand for a polycrystal's. The sites fill independently, so solutes neither attract nor repel one another, beyond their own images 5 to 10 Å away. Whether the solute would dissolve or precipitate isn't tested. A site is set aside if the boundary rebuilds around it and stays so without the solute. In the small cell one grain can slide about 1 Å towards a solute. Such sites are kept, and their number is rough. A solute with no preference comes out near −0.05 eV, since the sites that are counted can make several monolayers. The boundaries in Ti, hcp Co and Au include twins or other boundaries of low energy, since some that are more general rebuild in the potential. r²SCAN in the DFT code gives hcp Co a fault of −75 mJ/m², against a measured 27 (Korner 1983), and magnetises Pd, which is held nonmagnetic here. The causes are unchecked. A solute with spin starts from one state in each cell, and no lower one is sought. In test cells of non-magnetic metals, of which only Cu's had a grain boundary, other starts lowered none by more than 0.13 eV, except Co in Au (0.7 eV). At the twist boundaries of Ti and hcp Co, the k-mesh lacks some of the cell's symmetry along its long axis, which the DFT code may warn of. The effect wasn't measured.", "values": [{"property": "volume that one dissolved atom adds", "value": -1.854, "unit": "Å³"}, {"property": "free energy of segregation to the boundaries", "value": -0.146, "unit": "eV"}, {"property": "segregation energy at the deepest site that was calculated", "value": -0.074, "unit": "eV"}], "free_energy_of_segregation_eV_by_kelvin": {"400": -0.086, "500": -0.101, "600": -0.118, "700": -0.136, "800": -0.156, "900": -0.177}, "report": "Au is fcc here, with a = 4.124 Å and a bulk modulus of 153 GPa.\nIn the grain, Mn (in place of one Au, 12 neighbours at 2.88 Å and the next at 4.14, +4.4 µB) changes the volume by -1.85 Å³, or -11% of one Au atom's. The learned potential PET-OMat relaxed that cell, and r²SCAN's forces on it were too small to ask for a further step.\nThe energy to move one Mn from the grain to each site, without vibrations, so that a negative one attracts it. The learned potential PET-OMat picked and first relaxed these sites, and r²SCAN in the DFT code relaxed them further wherever its forces asked for that. A site's number names a place in that clean boundary, and is the same for every solute in this metal. Its count can take in other sites that are nearly alike.\n  Σ9(221) tilt, clean 0.28 J/m² at 0 K:\n    -0.03 eV, counted as 3.9 sites/nm² (in place of one Au, 0.0 Å from site 10, with like sites only 2.92 Å apart, 12 neighbours at 2.78–2.94 Å and the next at 4.07, +4.4 µB)\n    +0.02 eV, counted as 11.8 sites/nm² (in place of one Au, 0.0 Å from site 8, with like sites only 2.91 Å apart, 12 neighbours at 2.85–2.99 Å and the next at 4.03, +4.4 µB)\n    +0.07 eV, counted as 7.8 sites/nm² (in place of one Au, 0.0 Å from site 6, with like sites only 2.92 Å apart, 11 neighbours at 2.81–2.93 Å and the next at 4.11, +4.4 µB)\n  Σ11(113) tilt, clean 0.12 J/m² at 0 K:\n    -0.02 eV, counted as 21.3 sites/nm² (in place of one Au, 0.0 Å from site 2, with like sites only 2.92 Å apart, 12 neighbours at 2.82–2.96 Å and the next at 4.10, +4.4 µB)\n    +0.04 eV, counted as 14.2 sites/nm² (in place of one Au, 0.0 Å from site 1, with like sites only 2.75 Å apart, 11 neighbours at 2.69–2.94 Å and the next at 4.00, +4.3 µB)\n    +0.05 eV, counted as 7.1 sites/nm² (in place of one Au, 0.0 Å from site 3, with like sites only 2.92 Å apart, 12 neighbours at 2.88–2.97 Å and the next at 4.13, +4.4 µB)\n  Σ5(100) twist, clean 0.32 J/m² at 0 K:\n    -0.07 eV, counted as 18.8 sites/nm² (in place of one Au, 0.1 Å from site 3, 12 neighbours at 2.81–3.09 Å and the next at 4.06, +4.4 µB)\n    -0.00 eV, counted as 4.7 sites/nm² (in place of one Au, 0.0 Å from site 5, 12 neighbours at 2.83–2.92 Å and the next at 4.10, +4.4 µB)\n    +0.06 eV, counted as 18.8 sites/nm² (in place of one Au, 0.0 Å from site 1, with like sites only 2.70 Å apart, 10 neighbours at 2.63–2.94 Å and the next at 3.70, +4.3 µB)\n    +0.57 eV, counted as 7.1 sites/nm² (interstitial, 11 neighbours at 2.60–3.20 Å and the next at 3.92, +4.2 µB)\nTo the three boundaries together, at 750 K and a quarter of a monolayer, the free energy of segregation is -0.15 eV. It would be -0.08 without the vibrations and thermal expansion, which are the learned potential's, on the structures that it relaxed.", "cells": [{"cell": "clean grain", "dft_version": "0.2.0", "k_mesh": [6, 6, 6], "energy_eV": -1421658.4147126144, "stress_GPa": [[-0.0061, 0.0, 0.0], [0.0, -0.0061, 0.0], [0.0, 0.0, -0.0061]], "total_site_moment_bohr_magnetons": 0.0, "start_made_by": "the ideal lattice", "start_angstrom": {"symbols": ["Au", "Au", "Au", "Au", "Au", "Au", "Au", "Au", "Au", "Au", "Au", "Au", "Au", "Au", "Au", "Au", "Au", "Au", "Au", "Au", "Au", "Au", "Au", "Au", "Au", "Au", "Au", "Au", "Au", "Au", "Au", "Au", "Au", "Au", "Au", "Au", "Au", "Au", "Au", "Au", "Au", "Au", "Au", "Au", "Au", "Au", "Au", "Au", "Au", "Au", "Au", "Au", "Au", "Au", "Au", "Au", "Au", "Au", "Au", "Au", "Au", "Au", "Au", "Au", "Au", "Au", "Au", "Au", "Au", "Au", "Au", "Au", "Au", "Au", "Au", "Au", "Au", "Au", "Au", "Au", "Au", "Au", "Au", "Au", "Au", "Au", "Au", "Au", "Au", "Au", "Au", "Au", "Au", "Au", "Au", "Au", "Au", "Au", "Au", "Au", "Au", "Au", "Au", "Au", "Au", "Au", "Au", "Au"], "cell": [[12.3729, 0.0, 0.0], [0.0, 12.3729, 0.0], [0.0, 0.0, 12.3729]], "positions": [[0.0, 0.0, 0.0], [0.0, 2.06215, 2.06215], [2.06215, 0.0, 2.06215], [2.06215, 2.06215, 0.0], [0.0, 0.0, 4.1243], [0.0, 2.06215, 6.18645], [2.06215, 0.0, 6.18645], [2.06215, 2.06215, 4.1243], [0.0, 0.0, 8.2486], [0.0, 2.06215, 10.31075], [2.06215, 0.0, 10.31075], [2.06215, 2.06215, 8.2486], [0.0, 4.1243, 0.0], [0.0, 6.18645, 2.06215], [2.06215, 4.1243, 2.06215], [2.06215, 6.18645, 0.0], [0.0, 4.1243, 4.1243], [0.0, 6.18645, 6.18645], [2.06215, 4.1243, 6.18645], [2.06215, 6.18645, 4.1243], [0.0, 4.1243, 8.2486], [0.0, 6.18645, 10.31075], [2.06215, 4.1243, 10.31075], [2.06215, 6.18645, 8.2486], [0.0, 8.2486, 0.0], [0.0, 10.31075, 2.06215], [2.06215, 8.2486, 2.06215], [2.06215, 10.31075, 0.0], [0.0, 8.2486, 4.1243], [0.0, 10.31075, 6.18645], [2.06215, 8.2486, 6.18645], [2.06215, 10.31075, 4.1243], [0.0, 8.2486, 8.2486], [0.0, 10.31075, 10.31075], [2.06215, 8.2486, 10.31075], [2.06215, 10.31075, 8.2486], [4.1243, 0.0, 0.0], [4.1243, 2.06215, 2.06215], [6.18645, 0.0, 2.06215], [6.18645, 2.06215, 0.0], [4.1243, 0.0, 4.1243], [4.1243, 2.06215, 6.18645], [6.18645, 0.0, 6.18645], [6.18645, 2.06215, 4.1243], [4.1243, 0.0, 8.2486], [4.1243, 2.06215, 10.31075], [6.18645, 0.0, 10.31075], [6.18645, 2.06215, 8.2486], [4.1243, 4.1243, 0.0], [4.1243, 6.18645, 2.06215], [6.18645, 4.1243, 2.06215], [6.18645, 6.18645, 0.0], [4.1243, 4.1243, 4.1243], [4.1243, 6.18645, 6.18645], [6.18645, 4.1243, 6.18645], [6.18645, 6.18645, 4.1243], [4.1243, 4.1243, 8.2486], [4.1243, 6.18645, 10.31075], [6.18645, 4.1243, 10.31075], [6.18645, 6.18645, 8.2486], [4.1243, 8.2486, 0.0], [4.1243, 10.31075, 2.06215], [6.18645, 8.2486, 2.06215], [6.18645, 10.31075, 0.0], [4.1243, 8.2486, 4.1243], [4.1243, 10.31075, 6.18645], [6.18645, 8.2486, 6.18645], [6.18645, 10.31075, 4.1243], [4.1243, 8.2486, 8.2486], [4.1243, 10.31075, 10.31075], [6.18645, 8.2486, 10.31075], [6.18645, 10.31075, 8.2486], [8.2486, 0.0, 0.0], [8.2486, 2.06215, 2.06215], [10.31075, 0.0, 2.06215], [10.31075, 2.06215, 0.0], [8.2486, 0.0, 4.1243], [8.2486, 2.06215, 6.18645], [10.31075, 0.0, 6.18645], [10.31075, 2.06215, 4.1243], [8.2486, 0.0, 8.2486], [8.2486, 2.06215, 10.31075], [10.31075, 0.0, 10.31075], [10.31075, 2.06215, 8.2486], [8.2486, 4.1243, 0.0], [8.2486, 6.18645, 2.06215], [10.31075, 4.1243, 2.06215], [10.31075, 6.18645, 0.0], [8.2486, 4.1243, 4.1243], [8.2486, 6.18645, 6.18645], [10.31075, 4.1243, 6.18645], [10.31075, 6.18645, 4.1243], [8.2486, 4.1243, 8.2486], [8.2486, 6.18645, 10.31075], [10.31075, 4.1243, 10.31075], [10.31075, 6.18645, 8.2486], [8.2486, 8.2486, 0.0], [8.2486, 10.31075, 2.06215], [10.31075, 8.2486, 2.06215], [10.31075, 10.31075, 0.0], [8.2486, 8.2486, 4.1243], [8.2486, 10.31075, 6.18645], [10.31075, 8.2486, 6.18645], [10.31075, 10.31075, 4.1243], [8.2486, 8.2486, 8.2486], [8.2486, 10.31075, 10.31075], [10.31075, 8.2486, 10.31075], [10.31075, 10.31075, 8.2486]]}, "relaxed_by_dft_angstrom": {"symbols": ["Au", "Au", "Au", "Au", "Au", "Au", "Au", "Au", "Au", "Au", "Au", "Au", "Au", "Au", "Au", "Au", "Au", "Au", "Au", "Au", "Au", "Au", "Au", "Au", "Au", "Au", "Au", "Au", "Au", "Au", "Au", "Au", "Au", "Au", "Au", "Au", "Au", "Au", "Au", "Au", "Au", "Au", "Au", "Au", "Au", "Au", "Au", "Au", "Au", "Au", "Au", "Au", "Au", "Au", "Au", "Au", "Au", "Au", "Au", "Au", "Au", "Au", "Au", "Au", "Au", "Au", "Au", "Au", "Au", "Au", "Au", "Au", "Au", "Au", "Au", "Au", "Au", "Au", "Au", "Au", "Au", "Au", "Au", "Au", "Au", "Au", "Au", "Au", "Au", "Au", "Au", "Au", "Au", "Au", "Au", "Au", "Au", "Au", "Au", "Au", "Au", "Au", "Au", "Au", "Au", "Au", "Au", "Au"], "cell": [[12.3729, 0.0, 0.0], [0.0, 12.3729, 0.0], [0.0, 0.0, 12.3729]], "positions": [[0.0, 0.0, 0.0], [0.0, 2.06215, 2.06215], [2.06215, 0.0, 2.06215], [2.06215, 2.06215, 0.0], [0.0, 0.0, 4.1243], [0.0, 2.06215, 6.18645], [2.06215, 0.0, 6.18645], [2.06215, 2.06215, 4.1243], [0.0, 0.0, 8.2486], [0.0, 2.06215, 10.31075], [2.06215, 0.0, 10.31075], [2.06215, 2.06215, 8.2486], [0.0, 4.1243, 0.0], [0.0, 6.18645, 2.06215], [2.06215, 4.1243, 2.06215], [2.06215, 6.18645, 0.0], [0.0, 4.1243, 4.1243], [0.0, 6.18645, 6.18645], [2.06215, 4.1243, 6.18645], [2.06215, 6.18645, 4.1243], [0.0, 4.1243, 8.2486], [0.0, 6.18645, 10.31075], [2.06215, 4.1243, 10.31075], [2.06215, 6.18645, 8.2486], [0.0, 8.2486, 0.0], [0.0, 10.31075, 2.06215], [2.06215, 8.2486, 2.06215], [2.06215, 10.31075, 0.0], [0.0, 8.2486, 4.1243], [0.0, 10.31075, 6.18645], [2.06215, 8.2486, 6.18645], [2.06215, 10.31075, 4.1243], [0.0, 8.2486, 8.2486], [0.0, 10.31075, 10.31075], [2.06215, 8.2486, 10.31075], [2.06215, 10.31075, 8.2486], [4.1243, 0.0, 0.0], [4.1243, 2.06215, 2.06215], [6.18645, 0.0, 2.06215], [6.18645, 2.06215, 0.0], [4.1243, 0.0, 4.1243], [4.1243, 2.06215, 6.18645], [6.18645, 0.0, 6.18645], [6.18645, 2.06215, 4.1243], [4.1243, 0.0, 8.2486], [4.1243, 2.06215, 10.31075], [6.18645, 0.0, 10.31075], [6.18645, 2.06215, 8.2486], [4.1243, 4.1243, 0.0], [4.1243, 6.18645, 2.06215], [6.18645, 4.1243, 2.06215], [6.18645, 6.18645, 0.0], [4.1243, 4.1243, 4.1243], [4.1243, 6.18645, 6.18645], [6.18645, 4.1243, 6.18645], [6.18645, 6.18645, 4.1243], [4.1243, 4.1243, 8.2486], [4.1243, 6.18645, 10.31075], [6.18645, 4.1243, 10.31075], [6.18645, 6.18645, 8.2486], [4.1243, 8.2486, 0.0], [4.1243, 10.31075, 2.06215], [6.18645, 8.2486, 2.06215], [6.18645, 10.31075, 0.0], [4.1243, 8.2486, 4.1243], [4.1243, 10.31075, 6.18645], [6.18645, 8.2486, 6.18645], [6.18645, 10.31075, 4.1243], [4.1243, 8.2486, 8.2486], [4.1243, 10.31075, 10.31075], [6.18645, 8.2486, 10.31075], [6.18645, 10.31075, 8.2486], [8.2486, 0.0, 0.0], [8.2486, 2.06215, 2.06215], [10.31075, 0.0, 2.06215], [10.31075, 2.06215, 0.0], [8.2486, 0.0, 4.1243], [8.2486, 2.06215, 6.18645], [10.31075, 0.0, 6.18645], [10.31075, 2.06215, 4.1243], [8.2486, 0.0, 8.2486], [8.2486, 2.06215, 10.31075], [10.31075, 0.0, 10.31075], [10.31075, 2.06215, 8.2486], [8.2486, 4.1243, 0.0], [8.2486, 6.18645, 2.06215], [10.31075, 4.1243, 2.06215], [10.31075, 6.18645, 0.0], [8.2486, 4.1243, 4.1243], [8.2486, 6.18645, 6.18645], [10.31075, 4.1243, 6.18645], [10.31075, 6.18645, 4.1243], [8.2486, 4.1243, 8.2486], [8.2486, 6.18645, 10.31075], [10.31075, 4.1243, 10.31075], [10.31075, 6.18645, 8.2486], [8.2486, 8.2486, 0.0], [8.2486, 10.31075, 2.06215], [10.31075, 8.2486, 2.06215], [10.31075, 10.31075, 0.0], [8.2486, 8.2486, 4.1243], [8.2486, 10.31075, 6.18645], [10.31075, 8.2486, 6.18645], [10.31075, 10.31075, 4.1243], [8.2486, 8.2486, 8.2486], [8.2486, 10.31075, 10.31075], [10.31075, 8.2486, 10.31075], [10.31075, 10.31075, 8.2486]]}}, {"cell": "grain with one Mn", "site": "in place of one Au, 12 neighbours at 2.88 Å and the next at 4.14, +4.4 µB", "energy_from_the_grain_eV": 0.0, "dft_version": "0.2.0", "k_mesh": [6, 6, 6], "energy_eV": -1412399.756999609, "stress_GPa": [[0.1435, 0.0, -0.0], [0.0, 0.1435, -0.0], [-0.0, -0.0, 0.1435]], "total_site_moment_bohr_magnetons": 4.51, "start_made_by": "relaxation in the learned potential PET-OMat", "start_angstrom": {"symbols": ["Mn", "Au", "Au", "Au", "Au", "Au", "Au", "Au", "Au", "Au", "Au", "Au", "Au", "Au", "Au", "Au", "Au", "Au", "Au", "Au", "Au", "Au", "Au", "Au", "Au", "Au", "Au", "Au", "Au", "Au", "Au", "Au", "Au", "Au", "Au", "Au", "Au", "Au", "Au", "Au", "Au", "Au", "Au", "Au", "Au", "Au", "Au", "Au", "Au", "Au", "Au", "Au", "Au", "Au", "Au", "Au", "Au", "Au", "Au", "Au", "Au", "Au", "Au", "Au", "Au", "Au", "Au", "Au", "Au", "Au", "Au", "Au", "Au", "Au", "Au", "Au", "Au", "Au", "Au", "Au", "Au", "Au", "Au", "Au", "Au", "Au", "Au", "Au", "Au", "Au", "Au", "Au", "Au", "Au", "Au", "Au", "Au", "Au", "Au", "Au", "Au", "Au", "Au", "Au", "Au", "Au", "Au", "Au"], "cell": [[12.3729, 0.0, 0.0], [0.0, 12.3729, 0.0], [0.0, 0.0, 12.3729]], "positions": [[0.001142, 0.002503, 0.005775], [0.001142, 2.036302, 2.039574], [2.03494, 0.002503, 2.039574], [2.03494, 2.036302, 0.005775], [0.001142, 0.002503, 4.143043], [0.001142, 2.068847, 6.192225], [2.067486, 0.002503, 6.192225], [2.060234, 2.061595, 4.123728], [0.001142, 0.002503, 8.241407], [0.001142, 2.036302, 10.344876], [2.03494, 0.002503, 10.344876], [2.060234, 2.061595, 8.260722], [0.001142, 4.139771, 0.005775], [0.001142, 6.188953, 2.072119], [2.060234, 4.120456, 2.064867], [2.067486, 6.188953, 0.005775], [0.001142, 4.123995, 4.127267], [0.001142, 6.188953, 6.192225], [2.06314, 4.125586, 6.192225], [2.06314, 6.188953, 4.128858], [0.001142, 4.123995, 8.257183], [0.001142, 6.188953, 10.312331], [2.060234, 4.120456, 10.319583], [2.06314, 6.188953, 8.255592], [0.001142, 8.238135, 0.005775], [0.001142, 10.341604, 2.039574], [2.060234, 8.25745, 2.064867], [2.03494, 10.341604, 0.005775], [0.001142, 8.253911, 4.127267], [0.001142, 10.309059, 6.192225], [2.06314, 8.25232, 6.192225], [2.060234, 10.316311, 4.123728], [0.001142, 8.253911, 8.257183], [0.001142, 10.341604, 10.344876], [2.060234, 8.25745, 10.319583], [2.060234, 10.316311, 8.260722], [4.13841, 0.002503, 0.005775], [4.119094, 2.061595, 2.064867], [6.187592, 0.002503, 2.072119], [6.187592, 2.068847, 0.005775], [4.122634, 0.002503, 4.127267], [4.124224, 2.064502, 6.192225], [6.187592, 0.002503, 6.192225], [6.187592, 2.064502, 4.128858], [4.122634, 0.002503, 8.257183], [4.119094, 2.061595, 10.319583], [6.187592, 0.002503, 10.312331], [6.187592, 2.064502, 8.255592], [4.122634, 4.123995, 0.005775], [4.124224, 6.188953, 2.067774], [6.187592, 4.125586, 2.067774], [6.187592, 6.188953, 0.005775], [4.123634, 4.124995, 4.128267], [4.124763, 6.188953, 6.192225], [6.187592, 4.126125, 6.192225], [6.187592, 6.188953, 4.129396], [4.123634, 4.124995, 8.256183], [4.124224, 6.188953, 10.316677], [6.187592, 4.125586, 10.316677], [6.187592, 6.188953, 8.255054], [4.122634, 8.253911, 0.005775], [4.119094, 10.316311, 2.064867], [6.187592, 8.25232, 2.067774], [6.187592, 10.309059, 0.005775], [4.123634, 8.252911, 4.128267], [4.124224, 10.313405, 6.192225], [6.187592, 8.251782, 6.192225], [6.187592, 10.313405, 4.128858], [4.123634, 8.252911, 8.256183], [4.119094, 10.316311, 10.319583], [6.187592, 8.25232, 10.316677], [6.187592, 10.313405, 8.255592], [8.236773, 0.002503, 0.005775], [8.256089, 2.061595, 2.064867], [10.340243, 0.002503, 2.039574], [10.340243, 2.036302, 0.005775], [8.252549, 0.002503, 4.127267], [8.250959, 2.064502, 6.192225], [10.307697, 0.002503, 6.192225], [10.314949, 2.061595, 4.123728], [8.252549, 0.002503, 8.257183], [8.256089, 2.061595, 10.319583], [10.340243, 0.002503, 10.344876], [10.314949, 2.061595, 8.260722], [8.252549, 4.123995, 0.005775], [8.250959, 6.188953, 2.067774], [10.314949, 4.120456, 2.064867], [10.307697, 6.188953, 0.005775], [8.251549, 4.124995, 4.128267], [8.25042, 6.188953, 6.192225], [10.312043, 4.125586, 6.192225], [10.312043, 6.188953, 4.128858], [8.251549, 4.124995, 8.256183], [8.250959, 6.188953, 10.316677], [10.314949, 4.120456, 10.319583], [10.312043, 6.188953, 8.255592], [8.252549, 8.253911, 0.005775], [8.256089, 10.316311, 2.064867], [10.314949, 8.25745, 2.064867], [10.340243, 10.341604, 0.005775], [8.251549, 8.252911, 4.128267], [8.250959, 10.313405, 6.192225], [10.312043, 8.25232, 6.192225], [10.314949, 10.316311, 4.123728], [8.251549, 8.252911, 8.256183], [8.256089, 10.316311, 10.319583], [10.314949, 8.25745, 10.319583], [10.314949, 10.316311, 8.260722]]}, "relaxed_by_dft_angstrom": {"symbols": ["Mn", "Au", "Au", "Au", "Au", "Au", "Au", "Au", "Au", "Au", "Au", "Au", "Au", "Au", "Au", "Au", "Au", "Au", "Au", "Au", "Au", "Au", "Au", "Au", "Au", "Au", "Au", "Au", "Au", "Au", "Au", "Au", "Au", "Au", "Au", "Au", "Au", "Au", "Au", "Au", "Au", "Au", "Au", "Au", "Au", "Au", "Au", "Au", "Au", "Au", "Au", "Au", "Au", "Au", "Au", "Au", "Au", "Au", "Au", "Au", "Au", "Au", "Au", "Au", "Au", "Au", "Au", "Au", "Au", "Au", "Au", "Au", "Au", "Au", "Au", "Au", "Au", "Au", "Au", "Au", "Au", "Au", "Au", "Au", "Au", "Au", "Au", "Au", "Au", "Au", "Au", "Au", "Au", "Au", "Au", "Au", "Au", "Au", "Au", "Au", "Au", "Au", "Au", "Au", "Au", "Au", "Au", "Au"], "cell": [[12.3729, 0.0, 0.0], [0.0, 12.3729, 0.0], [0.0, 0.0, 12.3729]], "positions": [[0.001142, 0.002503, 0.005775], [0.001142, 2.036302, 2.039574], [2.034941, 0.002503, 2.039574], [2.034941, 2.036302, 0.005775], [0.001142, 0.002503, 4.143043], [0.001142, 2.068847, 6.192225], [2.067486, 0.002503, 6.192225], [2.060234, 2.061595, 4.123728], [0.001142, 0.002503, 8.241407], [0.001142, 2.036302, 10.344876], [2.034941, 0.002503, 10.344876], [2.060234, 2.061595, 8.260722], [0.001142, 4.139771, 0.005775], [0.001142, 6.188953, 2.072119], [2.060234, 4.120456, 2.064867], [2.067486, 6.188953, 0.005775], [0.001142, 4.123995, 4.127267], [0.001142, 6.188953, 6.192225], [2.06314, 4.125586, 6.192225], [2.06314, 6.188953, 4.128858], [0.001142, 4.123995, 8.257183], [0.001142, 6.188953, 10.312331], [2.060234, 4.120456, 10.319583], [2.06314, 6.188953, 8.255592], [0.001142, 8.238135, 0.005775], [0.001142, 10.341604, 2.039574], [2.060234, 8.25745, 2.064867], [2.034941, 10.341604, 0.005775], [0.001142, 8.253911, 4.127267], [0.001142, 10.309059, 6.192225], [2.06314, 8.25232, 6.192225], [2.060234, 10.316311, 4.123728], [0.001142, 8.253911, 8.257183], [0.001142, 10.341604, 10.344876], [2.060234, 8.25745, 10.319583], [2.060234, 10.316311, 8.260722], [4.13841, 0.002503, 0.005775], [4.119094, 2.061595, 2.064867], [6.187592, 0.002503, 2.072119], [6.187592, 2.068847, 0.005775], [4.122634, 0.002503, 4.127267], [4.124225, 2.064502, 6.192225], [6.187592, 0.002503, 6.192225], [6.187592, 2.064502, 4.128858], [4.122634, 0.002503, 8.257183], [4.119094, 2.061595, 10.319583], [6.187592, 0.002503, 10.312331], [6.187592, 2.064502, 8.255592], [4.122634, 4.123995, 0.005775], [4.124225, 6.188953, 2.067774], [6.187592, 4.125586, 2.067774], [6.187592, 6.188953, 0.005775], [4.123634, 4.124995, 4.128267], [4.124763, 6.188953, 6.192225], [6.187592, 4.126124, 6.192225], [6.187592, 6.188953, 4.129396], [4.123634, 4.124995, 8.256183], [4.124225, 6.188953, 10.316677], [6.187592, 4.125586, 10.316677], [6.187592, 6.188953, 8.255054], [4.122634, 8.253911, 0.005775], [4.119094, 10.316311, 2.064867], [6.187592, 8.25232, 2.067774], [6.187592, 10.309059, 0.005775], [4.123634, 8.252911, 4.128267], [4.124225, 10.313405, 6.192225], [6.187592, 8.251782, 6.192225], [6.187592, 10.313405, 4.128858], [4.123634, 8.252911, 8.256183], [4.119094, 10.316311, 10.319583], [6.187592, 8.25232, 10.316677], [6.187592, 10.313405, 8.255592], [8.236774, 0.002503, 0.005775], [8.256089, 2.061595, 2.064867], [10.340243, 0.002503, 2.039574], [10.340243, 2.036302, 0.005775], [8.252549, 0.002503, 4.127267], [8.250959, 2.064502, 6.192225], [10.307698, 0.002503, 6.192225], [10.31495, 2.061595, 4.123728], [8.252549, 0.002503, 8.257183], [8.256089, 2.061595, 10.319583], [10.340243, 0.002503, 10.344876], [10.31495, 2.061595, 8.260722], [8.252549, 4.123995, 0.005775], [8.250959, 6.188953, 2.067774], [10.31495, 4.120456, 2.064867], [10.307698, 6.188953, 0.005775], [8.251549, 4.124995, 4.128267], [8.25042, 6.188953, 6.192225], [10.312043, 4.125586, 6.192225], [10.312043, 6.188953, 4.128858], [8.251549, 4.124995, 8.256183], [8.250959, 6.188953, 10.316677], [10.31495, 4.120456, 10.319583], [10.312043, 6.188953, 8.255592], [8.252549, 8.253911, 0.005775], [8.256089, 10.316311, 2.064867], [10.31495, 8.25745, 2.064867], [10.340243, 10.341604, 0.005775], [8.251549, 8.252911, 4.128267], [8.250959, 10.313405, 6.192225], [10.312043, 8.25232, 6.192225], [10.31495, 10.316311, 4.123728], [8.251549, 8.252911, 8.256183], [8.256089, 10.316311, 10.319583], [10.31495, 8.25745, 10.319583], [10.31495, 10.316311, 8.260722]]}}, {"cell": "clean Σ9(221) tilt boundary", "k_mesh": [4, 4, 2], "energy_eV": -1263693.6479817806, "stress_GPa": [[1.8215, -0.0, -0.0], [-0.0, 0.8446, -0.0224], [-0.0, -0.0224, 0.1522]], "total_site_moment_bohr_magnetons": 0.0, "start_made_by": "relaxation in the learned potential PET-OMat", "start_angstrom": {"symbols": ["Au", "Au", "Au", "Au", "Au", "Au", "Au", "Au", "Au", "Au", "Au", "Au", "Au", "Au", "Au", "Au", "Au", "Au", "Au", "Au", "Au", "Au", "Au", "Au", "Au", "Au", "Au", "Au", "Au", "Au", "Au", "Au", "Au", "Au", "Au", "Au", "Au", "Au", "Au", "Au", "Au", "Au", "Au", "Au", "Au", "Au", "Au", "Au", "Au", "Au", "Au", "Au", "Au", "Au", "Au", "Au", "Au", "Au", "Au", "Au", "Au", "Au", "Au", "Au", "Au", "Au", "Au", "Au", "Au", "Au", "Au", "Au", "Au", "Au", "Au", "Au", "Au", "Au", "Au", "Au", "Au", "Au", "Au", "Au", "Au", "Au", "Au", "Au", "Au", "Au", "Au", "Au", "Au", "Au", "Au", "Au"], "cell": [[8.748961, -0.0, -0.0], [-0.0, 8.748961, -0.0], [-0.0, 0.874896, 22.723757]], "positions": [[0.733412, 8.960013, 17.651786], [2.191572, 2.654693, 18.190773], [0.733412, 5.008933, 18.8799], [2.191572, 7.443583, 19.701152], [0.733412, 1.157521, 20.371398], [2.191572, 3.588873, 20.951993], [0.733412, 5.997183, 21.730097], [2.191572, 8.419217, 22.417087], [0.733412, 1.274692, 0.333305], [2.191572, 3.696726, 1.020296], [0.733412, 6.105035, 1.798399], [2.191572, 8.536388, 2.378995], [0.733412, 2.250326, 3.049241], [2.191572, 4.684976, 3.870492], [0.733412, 7.039216, 4.559619], [2.191572, 0.733896, 5.098607], [2.191572, 6.579051, 16.989356], [0.733412, 2.227644, 15.759791], [2.191572, 4.598527, 15.063931], [0.733412, 7.06246, 14.569688], [2.191572, 0.665099, 13.858661], [0.733412, 3.07793, 13.030464], [2.191572, 5.591557, 12.386317], [0.733412, 8.031318, 11.790418], [2.191572, 1.662591, 10.959975], [0.733412, 4.102352, 10.364076], [2.191572, 6.615979, 9.719929], [0.733412, 9.02881, 8.891731], [2.191572, 2.631449, 8.180705], [0.733412, 5.095382, 7.686462], [2.191572, 7.466265, 6.990602], [0.733412, 3.114858, 5.761037], [3.649732, 8.960013, 17.651786], [5.107893, 2.654693, 18.190773], [3.649732, 5.008933, 18.8799], [5.107893, 7.443583, 19.701152], [3.649732, 1.157521, 20.371398], [5.107893, 3.588873, 20.951993], [3.649732, 5.997183, 21.730097], [5.107893, 8.419217, 22.417087], [3.649732, 1.274692, 0.333305], [5.107893, 3.696726, 1.020296], [3.649732, 6.105035, 1.798399], [5.107893, 8.536388, 2.378995], [3.649732, 2.250326, 3.049241], [5.107893, 4.684976, 3.870492], [3.649732, 7.039216, 4.559619], [5.107893, 0.733896, 5.098607], [5.107893, 6.579051, 16.989356], [3.649732, 2.227644, 15.759791], [5.107893, 4.598527, 15.063931], [3.649732, 7.06246, 14.569688], [5.107893, 0.665099, 13.858661], [3.649732, 3.07793, 13.030464], [5.107893, 5.591557, 12.386317], [3.649732, 8.031318, 11.790418], [5.107893, 1.662591, 10.959975], [3.649732, 4.102352, 10.364076], [5.107893, 6.615979, 9.719929], [3.649732, 9.02881, 8.891731], [5.107893, 2.631449, 8.180705], [3.649732, 5.095382, 7.686462], [5.107893, 7.466265, 6.990602], [3.649732, 3.114858, 5.761037], [6.566053, 8.960013, 17.651786], [8.024213, 2.654693, 18.190773], [6.566053, 5.008933, 18.8799], [8.024213, 7.443583, 19.701152], [6.566053, 1.157521, 20.371398], [8.024213, 3.588873, 20.951993], [6.566053, 5.997183, 21.730097], [8.024213, 8.419217, 22.417087], [6.566053, 1.274692, 0.333305], [8.024213, 3.696726, 1.020296], [6.566053, 6.105035, 1.798399], [8.024213, 8.536388, 2.378995], [6.566053, 2.250326, 3.049241], [8.024213, 4.684976, 3.870492], [6.566053, 7.039216, 4.559619], [8.024213, 0.733896, 5.098607], [8.024213, 6.579051, 16.989356], [6.566053, 2.227644, 15.759791], [8.024213, 4.598527, 15.063931], [6.566053, 7.06246, 14.569688], [8.024213, 0.665099, 13.858661], [6.566053, 3.07793, 13.030464], [8.024213, 5.591557, 12.386317], [6.566053, 8.031318, 11.790418], [8.024213, 1.662591, 10.959975], [6.566053, 4.102352, 10.364076], [8.024213, 6.615979, 9.719929], [6.566053, 9.02881, 8.891731], [8.024213, 2.631449, 8.180705], [6.566053, 5.095382, 7.686462], [8.024213, 7.466265, 6.990602], [6.566053, 3.114858, 5.761037]]}, "relaxed_by_dft_angstrom": {"symbols": ["Au", "Au", "Au", "Au", "Au", "Au", "Au", "Au", "Au", "Au", "Au", "Au", "Au", "Au", "Au", "Au", "Au", "Au", "Au", "Au", "Au", "Au", "Au", "Au", "Au", "Au", "Au", "Au", "Au", "Au", "Au", "Au", "Au", "Au", "Au", "Au", "Au", "Au", "Au", "Au", "Au", "Au", "Au", "Au", "Au", "Au", "Au", "Au", "Au", "Au", "Au", "Au", "Au", "Au", "Au", "Au", "Au", "Au", "Au", "Au", "Au", "Au", "Au", "Au", "Au", "Au", "Au", "Au", "Au", "Au", "Au", "Au", "Au", "Au", "Au", "Au", "Au", "Au", "Au", "Au", "Au", "Au", "Au", "Au", "Au", "Au", "Au", "Au", "Au", "Au", "Au", "Au", "Au", "Au", "Au", "Au"], "cell": [[8.748961, 0.0, 0.0], [0.0, 8.748961, 0.0], [0.0, 0.874896, 22.723757]], "positions": [[0.733412, 8.955521, 17.629233], [2.191572, 2.656861, 18.177018], [0.733412, 5.007063, 18.882518], [2.191572, 7.455437, 19.694462], [0.733412, 1.166417, 20.348328], [2.191572, 3.591299, 20.96301], [0.733412, 6.002419, 21.722182], [2.191572, 8.431066, 22.413244], [0.733412, 1.262843, 0.337149], [2.191572, 3.69149, 1.02821], [0.733412, 6.10261, 1.787383], [2.191572, 8.527492, 2.402065], [0.733412, 2.238472, 3.055931], [2.191572, 4.686846, 3.867875], [0.733412, 7.037048, 4.573375], [2.191572, 0.738388, 5.12116], [2.191572, 6.568374, 16.993431], [0.733412, 2.22723, 15.748321], [2.191572, 4.59751, 15.075037], [0.733412, 7.068918, 14.577137], [2.191572, 0.666951, 13.856788], [0.733412, 3.088457, 13.025806], [2.191572, 5.590352, 12.39871], [0.733412, 8.030089, 11.785881], [2.191572, 1.66382, 10.964511], [0.733412, 4.103557, 10.351683], [2.191572, 6.605452, 9.724587], [0.733412, 9.026958, 8.893605], [2.191572, 2.624991, 8.173255], [0.733412, 5.096399, 7.675355], [2.191572, 7.466679, 7.002071], [0.733412, 3.125535, 5.756962], [3.649732, 8.955521, 17.629233], [5.107893, 2.656861, 18.177018], [3.649732, 5.007063, 18.882518], [5.107893, 7.455437, 19.694462], [3.649732, 1.166417, 20.348328], [5.107893, 3.591299, 20.96301], [3.649732, 6.002419, 21.722182], [5.107893, 8.431066, 22.413244], [3.649732, 1.262843, 0.337149], [5.107893, 3.69149, 1.02821], [3.649732, 6.10261, 1.787383], [5.107893, 8.527492, 2.402065], [3.649732, 2.238472, 3.055931], [5.107893, 4.686846, 3.867875], [3.649732, 7.037048, 4.573375], [5.107893, 0.738388, 5.12116], [5.107893, 6.568374, 16.993431], [3.649732, 2.22723, 15.748321], [5.107893, 4.59751, 15.075037], [3.649732, 7.068918, 14.577137], [5.107893, 0.666951, 13.856788], [3.649732, 3.088457, 13.025806], [5.107893, 5.590352, 12.39871], [3.649732, 8.030089, 11.785881], [5.107893, 1.66382, 10.964511], [3.649732, 4.103557, 10.351683], [5.107893, 6.605452, 9.724587], [3.649732, 9.026958, 8.893605], [5.107893, 2.624991, 8.173255], [3.649732, 5.096399, 7.675355], [5.107893, 7.466679, 7.002071], [3.649732, 3.125535, 5.756962], [6.566053, 8.955521, 17.629233], [8.024213, 2.656861, 18.177018], [6.566053, 5.007063, 18.882518], [8.024213, 7.455437, 19.694462], [6.566053, 1.166417, 20.348328], [8.024213, 3.591299, 20.96301], [6.566053, 6.002419, 21.722182], [8.024213, 8.431066, 22.413244], [6.566053, 1.262843, 0.337149], [8.024213, 3.69149, 1.02821], [6.566053, 6.10261, 1.787383], [8.024213, 8.527492, 2.402065], [6.566053, 2.238472, 3.055931], [8.024213, 4.686846, 3.867875], [6.566053, 7.037048, 4.573375], [8.024213, 0.738388, 5.12116], [8.024213, 6.568374, 16.993431], [6.566053, 2.22723, 15.748321], [8.024213, 4.59751, 15.075037], [6.566053, 7.068918, 14.577137], [8.024213, 0.666951, 13.856788], [6.566053, 3.088457, 13.025806], [8.024213, 5.590352, 12.39871], [6.566053, 8.030089, 11.785881], [8.024213, 1.66382, 10.964511], [6.566053, 4.103557, 10.351683], [8.024213, 6.605452, 9.724587], [6.566053, 9.026958, 8.893605], [8.024213, 2.624991, 8.173255], [6.566053, 5.096399, 7.675355], [8.024213, 7.466679, 7.002071], [6.566053, 3.125535, 5.756962]]}}, {"cell": "Σ9(221) tilt boundary with one Mn", "site": "in place of one Au, 0.0 Å from site 10, with like sites only 2.92 Å apart, 12 neighbours at 2.78–2.94 Å and the next at 4.07, +4.4 µB", "energy_from_the_grain_eV": -0.034, "dft_version": "0.2.0", "k_mesh": [4, 4, 2], "energy_eV": -1254435.0252058427, "stress_GPa": [[2.001, -0.0, -0.0], [-0.0, 0.9545, -0.0331], [-0.0, -0.0331, 0.2273]], "total_site_moment_bohr_magnetons": 4.53, "start_made_by": "relaxation in the learned potential PET-OMat", "start_angstrom": {"symbols": ["Au", "Au", "Au", "Au", "Au", "Au", "Au", "Au", "Au", "Au", "Au", "Au", "Au", "Au", "Au", "Au", "Au", "Au", "Au", "Au", "Au", "Au", "Au", "Au", "Au", "Au", "Au", "Au", "Au", "Au", "Au", "Au", "Au", "Au", "Au", "Au", "Au", "Au", "Au", "Au", "Au", "Au", "Au", "Au", "Au", "Au", "Au", "Au", "Au", "Au", "Au", "Au", "Au", "Au", "Au", "Au", "Au", "Au", "Au", "Au", "Au", "Au", "Au", "Au", "Au", "Au", "Au", "Au", "Au", "Au", "Au", "Au", "Au", "Au", "Au", "Au", "Au", "Au", "Au", "Au", "Au", "Au", "Au", "Au", "Au", "Au", "Mn", "Au", "Au", "Au", "Au", "Au", "Au", "Au", "Au", "Au"], "cell": [[8.748961, 0.0, 0.0], [0.0, 8.748961, 0.0], [0.0, 0.874896, 22.723757]], "positions": [[0.735234, 8.954668, 17.633884], [2.192556, 2.660187, 18.16992], [0.73389, 5.008776, 18.874657], [2.191227, 7.455756, 19.697506], [0.733764, 1.168591, 20.352265], [2.190358, 3.592785, 20.962092], [0.733792, 6.00438, 21.722668], [2.192711, 8.435295, 22.417254], [0.733719, 1.268066, 0.342589], [2.192809, 3.697203, 1.029947], [0.734516, 6.109745, 1.789388], [2.193179, 8.537684, 2.407694], [0.735414, 2.250692, 3.063791], [2.192458, 4.699554, 3.873316], [0.734806, 7.052113, 4.575864], [2.193015, 0.751106, 5.130373], [2.192971, 6.574656, 16.990631], [0.732845, 2.213745, 15.744535], [2.200801, 4.585297, 15.094015], [0.722726, 7.047209, 14.547988], [2.19032, 0.659946, 13.845295], [0.722821, 3.112423, 13.028331], [2.153838, 5.591878, 12.414871], [0.714626, 7.998934, 11.796943], [2.188507, 1.67891, 10.971611], [0.707686, 4.139781, 10.392948], [2.197678, 6.615798, 9.730998], [0.7318, 9.027747, 8.903712], [2.190838, 2.628111, 8.185425], [0.732885, 5.10171, 7.692438], [2.191688, 7.472876, 7.009482], [0.734682, 3.140959, 5.766685], [3.650676, 8.954992, 17.634599], [5.108797, 2.660187, 18.16992], [3.650676, 5.007275, 18.885635], [5.110126, 7.455756, 19.697506], [3.650676, 1.169445, 20.349248], [5.110995, 3.592785, 20.962092], [3.650676, 6.004725, 21.722914], [5.108642, 8.435295, 22.417254], [3.650676, 1.268446, 0.338999], [5.108544, 3.697203, 1.029947], [3.650676, 6.109737, 1.790761], [5.108174, 8.537684, 2.407694], [3.650676, 2.249573, 3.06225], [5.108895, 4.699554, 3.873316], [3.650676, 7.050154, 4.579489], [5.108338, 0.751106, 5.130373], [5.108382, 6.574656, 16.990631], [3.650676, 2.207481, 15.739622], [5.100552, 4.585297, 15.094015], [3.650676, 7.056521, 14.574025], [5.111033, 0.659946, 13.845295], [3.650676, 3.091139, 13.027451], [5.147515, 5.591878, 12.414871], [3.650676, 8.028516, 11.792096], [5.112846, 1.67891, 10.971611], [3.650676, 4.123948, 10.371849], [5.103675, 6.615798, 9.730998], [3.650676, 9.035585, 8.911744], [5.110515, 2.628111, 8.185425], [3.650676, 5.098535, 7.693998], [5.109665, 7.472876, 7.009482], [3.650676, 3.139976, 5.764969], [6.566119, 8.954668, 17.633884], [8.025157, 2.657012, 18.174129], [6.567463, 5.008776, 18.874657], [8.025157, 7.454352, 19.691321], [6.567589, 1.168591, 20.352265], [8.025157, 3.595081, 20.96132], [6.567561, 6.00438, 21.722668], [8.025157, 8.433371, 22.41558], [6.567634, 1.268066, 0.342589], [8.025157, 3.696477, 1.03171], [6.566836, 6.109745, 1.789388], [8.025157, 8.53664, 2.408013], [6.565939, 2.250692, 3.063791], [8.025157, 4.699784, 3.873211], [6.566546, 7.052113, 4.575864], [8.025157, 0.753643, 5.127539], [8.025157, 6.571537, 16.981919], [6.568508, 2.213745, 15.744535], [8.025157, 4.604188, 15.042618], [6.578627, 7.047209, 14.547988], [8.025157, 0.674021, 13.853333], [6.578532, 3.112423, 13.028331], [8.025157, 5.586968, 12.439448], [6.586727, 7.998934, 11.796943], [8.025157, 1.656811, 10.968021], [6.593667, 4.139781, 10.392948], [8.025157, 6.589778, 9.769324], [6.569553, 9.027747, 8.903712], [8.025157, 2.630515, 8.184514], [6.568468, 5.10171, 7.692438], [8.025157, 7.472284, 7.007751], [6.566671, 3.140959, 5.766685]]}, "relaxed_by_dft_angstrom": {"symbols": ["Au", "Au", "Au", "Au", "Au", "Au", "Au", "Au", "Au", "Au", "Au", "Au", "Au", "Au", "Au", "Au", "Au", "Au", "Au", "Au", "Au", "Au", "Au", "Au", "Au", "Au", "Au", "Au", "Au", "Au", "Au", "Au", "Au", "Au", "Au", "Au", "Au", "Au", "Au", "Au", "Au", "Au", "Au", "Au", "Au", "Au", "Au", "Au", "Au", "Au", "Au", "Au", "Au", "Au", "Au", "Au", "Au", "Au", "Au", "Au", "Au", "Au", "Au", "Au", "Au", "Au", "Au", "Au", "Au", "Au", "Au", "Au", "Au", "Au", "Au", "Au", "Au", "Au", "Au", "Au", "Au", "Au", "Au", "Au", "Au", "Au", "Mn", "Au", "Au", "Au", "Au", "Au", "Au", "Au", "Au", "Au"], "cell": [[8.748961, 0.0, 0.0], [0.0, 8.748961, 0.0], [0.0, 0.874896, 22.723757]], "positions": [[0.735234, 8.954668, 17.633884], [2.192556, 2.660187, 18.16992], [0.73389, 5.008776, 18.874657], [2.191227, 7.455756, 19.697506], [0.733764, 1.168591, 20.352265], [2.190358, 3.592785, 20.962092], [0.733792, 6.00438, 21.722668], [2.192711, 8.435295, 22.417254], [0.733719, 1.268066, 0.342589], [2.192809, 3.697203, 1.029947], [0.734516, 6.109745, 1.789388], [2.193179, 8.537684, 2.407694], [0.735414, 2.250692, 3.063791], [2.192458, 4.699554, 3.873316], [0.734806, 7.052113, 4.575864], [2.193015, 0.751106, 5.130373], [2.192971, 6.574656, 16.990631], [0.732845, 2.213745, 15.744535], [2.200801, 4.585297, 15.094015], [0.722726, 7.047209, 14.547988], [2.19032, 0.659946, 13.845295], [0.722821, 3.112423, 13.028331], [2.153838, 5.591878, 12.414871], [0.714626, 7.998934, 11.796943], [2.188507, 1.67891, 10.971611], [0.707686, 4.139781, 10.392948], [2.197678, 6.615798, 9.730998], [0.7318, 9.027747, 8.903712], [2.190838, 2.628111, 8.185425], [0.732885, 5.10171, 7.692438], [2.191688, 7.472876, 7.009482], [0.734682, 3.140959, 5.766685], [3.650676, 8.954992, 17.634599], [5.108797, 2.660187, 18.16992], [3.650676, 5.007275, 18.885635], [5.110126, 7.455756, 19.697506], [3.650676, 1.169445, 20.349248], [5.110995, 3.592785, 20.962092], [3.650676, 6.004725, 21.722914], [5.108642, 8.435295, 22.417254], [3.650676, 1.268446, 0.338999], [5.108544, 3.697203, 1.029947], [3.650676, 6.109737, 1.790761], [5.108174, 8.537684, 2.407694], [3.650676, 2.249573, 3.06225], [5.108895, 4.699554, 3.873316], [3.650676, 7.050154, 4.579489], [5.108338, 0.751106, 5.130373], [5.108382, 6.574656, 16.990631], [3.650676, 2.207481, 15.739622], [5.100552, 4.585297, 15.094015], [3.650676, 7.056521, 14.574025], [5.111033, 0.659946, 13.845295], [3.650676, 3.091139, 13.027451], [5.147515, 5.591878, 12.414871], [3.650676, 8.028516, 11.792096], [5.112846, 1.67891, 10.971611], [3.650676, 4.123948, 10.371849], [5.103675, 6.615798, 9.730998], [3.650676, 9.035585, 8.911744], [5.110515, 2.628111, 8.185425], [3.650676, 5.098535, 7.693998], [5.109665, 7.472876, 7.009482], [3.650676, 3.139976, 5.764969], [6.566119, 8.954668, 17.633884], [8.025157, 2.657012, 18.174129], [6.567463, 5.008776, 18.874657], [8.025157, 7.454352, 19.691321], [6.567589, 1.168591, 20.352265], [8.025157, 3.595081, 20.96132], [6.567561, 6.00438, 21.722668], [8.025157, 8.433371, 22.41558], [6.567634, 1.268066, 0.342589], [8.025157, 3.696477, 1.03171], [6.566836, 6.109745, 1.789388], [8.025157, 8.53664, 2.408013], [6.565939, 2.250692, 3.063791], [8.025157, 4.699784, 3.873211], [6.566546, 7.052113, 4.575864], [8.025157, 0.753643, 5.127539], [8.025157, 6.571537, 16.981919], [6.568508, 2.213745, 15.744535], [8.025157, 4.604188, 15.042618], [6.578627, 7.047209, 14.547988], [8.025157, 0.674021, 13.853333], [6.578532, 3.112423, 13.028331], [8.025157, 5.586968, 12.439448], [6.586727, 7.998934, 11.796943], [8.025157, 1.656811, 10.968021], [6.593667, 4.139781, 10.392948], [8.025157, 6.589778, 9.769324], [6.569553, 9.027747, 8.903712], [8.025157, 2.630515, 8.184514], [6.568468, 5.10171, 7.692438], [8.025157, 7.472284, 7.007751], [6.566671, 3.140959, 5.766685]]}}, {"cell": "Σ9(221) tilt boundary with one Mn", "site": "in place of one Au, 0.0 Å from site 8, with like sites only 2.91 Å apart, 12 neighbours at 2.85–2.99 Å and the next at 4.03, +4.4 µB", "energy_from_the_grain_eV": 0.021, "dft_version": "0.2.0", "k_mesh": [4, 4, 2], "energy_eV": -1254434.969112665, "stress_GPa": [[2.0293, -0.0, -0.0], [-0.0, 0.9305, -0.0443], [-0.0, -0.0443, 0.2715]], "total_site_moment_bohr_magnetons": 4.54, "start_made_by": "relaxation in the learned potential PET-OMat", "start_angstrom": {"symbols": ["Au", "Au", "Au", "Au", "Au", "Au", "Au", "Au", "Au", "Au", "Au", "Au", "Au", "Au", "Au", "Au", "Au", "Au", "Au", "Au", "Au", "Au", "Au", "Au", "Au", "Au", "Au", "Au", "Au", "Au", "Au", "Au", "Au", "Au", "Au", "Au", "Au", "Au", "Au", "Au", "Au", "Au", "Au", "Au", "Au", "Au", "Au", "Au", "Au", "Au", "Au", "Au", "Au", "Au", "Au", "Au", "Au", "Au", "Au", "Au", "Au", "Au", "Au", "Au", "Au", "Au", "Au", "Au", "Au", "Au", "Au", "Au", "Au", "Au", "Au", "Au", "Au", "Au", "Au", "Au", "Au", "Au", "Au", "Au", "Au", "Au", "Au", "Mn", "Au", "Au", "Au", "Au", "Au", "Au", "Au", "Au"], "cell": [[8.748961, 0.0, 0.0], [0.0, 8.748961, 0.0], [0.0, 0.874896, 22.723757]], "positions": [[0.734877, 8.963011, 17.629069], [2.192516, 2.657653, 18.188292], [0.735241, 5.010787, 18.879335], [2.192516, 7.456491, 19.69558], [0.73357, 1.16583, 20.35391], [2.192516, 3.592964, 20.970268], [0.734158, 6.002895, 21.726111], [2.192516, 8.428783, 22.420351], [0.733135, 1.26259, 0.341876], [2.192516, 3.691258, 1.034472], [0.734353, 6.099571, 1.797268], [2.192516, 8.527343, 2.40876], [0.734014, 2.239349, 3.063539], [2.192516, 4.685274, 3.88343], [0.732335, 7.035835, 4.583306], [2.192516, 0.736573, 5.12583], [2.192516, 6.573787, 16.99108], [0.734149, 2.232634, 15.746633], [2.192516, 4.60778, 15.066971], [0.735521, 7.084966, 14.584413], [2.192516, 0.67295, 13.847867], [0.736222, 3.098203, 13.031348], [2.192516, 5.609744, 12.399323], [0.702496, 8.034512, 11.783588], [2.192516, 1.673278, 10.97665], [0.730595, 4.11809, 10.367315], [2.192516, 6.617535, 9.730419], [0.73959, 9.03925, 8.895936], [2.192516, 2.638216, 8.194193], [0.736954, 5.101711, 7.682204], [2.192516, 7.468067, 7.010223], [0.733057, 3.11871, 5.772197], [3.650156, 8.963011, 17.629069], [5.109543, 2.66239, 18.172069], [3.649791, 5.010787, 18.879335], [5.108085, 7.456937, 19.696164], [3.651462, 1.16583, 20.35391], [5.109289, 3.59435, 20.958711], [3.650875, 6.002895, 21.726111], [5.109133, 8.429249, 22.420584], [3.651898, 1.26259, 0.341876], [5.109289, 3.689725, 1.03113], [3.65068, 6.099571, 1.797268], [5.109112, 8.527336, 2.409752], [3.651019, 2.239349, 3.063539], [5.109036, 4.682773, 3.878924], [3.652697, 7.035835, 4.583306], [5.110495, 0.737801, 5.129625], [5.114056, 6.581829, 16.985992], [3.650884, 2.232634, 15.746633], [5.107495, 4.602025, 15.078314], [3.649512, 7.084966, 14.584413], [5.132737, 0.662785, 13.810659], [3.64881, 3.098203, 13.031348], [5.130468, 5.637457, 12.399195], [3.682537, 8.034512, 11.783588], [5.120244, 1.640193, 10.996482], [3.654438, 4.11809, 10.367315], [5.123006, 6.622754, 9.747784], [3.645443, 9.03925, 8.895936], [5.11061, 2.631843, 8.199096], [3.648079, 5.101711, 7.682204], [5.112044, 7.472052, 7.015993], [3.651975, 3.11871, 5.772197], [6.566997, 8.962208, 17.634515], [8.024451, 2.66239, 18.172069], [6.566997, 5.014455, 18.874606], [8.025909, 7.456937, 19.696164], [6.566997, 1.168149, 20.353278], [8.024705, 3.59435, 20.958711], [6.566997, 6.002411, 21.724019], [8.024861, 8.429249, 22.420584], [6.566997, 1.263597, 0.340641], [8.024705, 3.689725, 1.03113], [6.566997, 6.099712, 1.795493], [8.024881, 8.527336, 2.409752], [6.566997, 2.239162, 3.064995], [8.024957, 4.682773, 3.878924], [6.566997, 7.034336, 4.582427], [8.023498, 0.737801, 5.129625], [8.019938, 6.581829, 16.985992], [6.566997, 2.216253, 15.739945], [8.026498, 4.602025, 15.078314], [6.566997, 7.074569, 14.525601], [8.001257, 0.662785, 13.810659], [6.566997, 3.120497, 13.035878], [8.003525, 5.637457, 12.399195], [6.566997, 8.039142, 11.767172], [8.01375, 1.640193, 10.996482], [6.566997, 4.091022, 10.359912], [8.010988, 6.622754, 9.747784], [6.566997, 9.015473, 8.94539], [8.023384, 2.631843, 8.199096], [6.566997, 5.10125, 7.687505], [8.02195, 7.472052, 7.015993], [6.566997, 3.122871, 5.775501]]}, "relaxed_by_dft_angstrom": {"symbols": ["Au", "Au", "Au", "Au", "Au", "Au", "Au", "Au", "Au", "Au", "Au", "Au", "Au", "Au", "Au", "Au", "Au", "Au", "Au", "Au", "Au", "Au", "Au", "Au", "Au", "Au", "Au", "Au", "Au", "Au", "Au", "Au", "Au", "Au", "Au", "Au", "Au", "Au", "Au", "Au", "Au", "Au", "Au", "Au", "Au", "Au", "Au", "Au", "Au", "Au", "Au", "Au", "Au", "Au", "Au", "Au", "Au", "Au", "Au", "Au", "Au", "Au", "Au", "Au", "Au", "Au", "Au", "Au", "Au", "Au", "Au", "Au", "Au", "Au", "Au", "Au", "Au", "Au", "Au", "Au", "Au", "Au", "Au", "Au", "Au", "Au", "Au", "Mn", "Au", "Au", "Au", "Au", "Au", "Au", "Au", "Au"], "cell": [[8.748961, 0.0, 0.0], [0.0, 8.748961, 0.0], [0.0, 0.874896, 22.723757]], "positions": [[0.734877, 8.963011, 17.629069], [2.192516, 2.657653, 18.188292], [0.735241, 5.010787, 18.879335], [2.192516, 7.456491, 19.69558], [0.73357, 1.16583, 20.35391], [2.192516, 3.592964, 20.970268], [0.734158, 6.002895, 21.726111], [2.192516, 8.428783, 22.420351], [0.733135, 1.26259, 0.341876], [2.192516, 3.691258, 1.034472], [0.734353, 6.099571, 1.797268], [2.192516, 8.527343, 2.40876], [0.734014, 2.239349, 3.063539], [2.192516, 4.685274, 3.88343], [0.732335, 7.035835, 4.583306], [2.192516, 0.736573, 5.12583], [2.192516, 6.573787, 16.99108], [0.734149, 2.232634, 15.746633], [2.192516, 4.60778, 15.066971], [0.735521, 7.084966, 14.584413], [2.192516, 0.67295, 13.847867], [0.736222, 3.098203, 13.031348], [2.192516, 5.609744, 12.399323], [0.702496, 8.034512, 11.783588], [2.192516, 1.673278, 10.97665], [0.730595, 4.11809, 10.367315], [2.192516, 6.617535, 9.730419], [0.73959, 9.03925, 8.895936], [2.192516, 2.638216, 8.194193], [0.736954, 5.101711, 7.682204], [2.192516, 7.468067, 7.010223], [0.733057, 3.11871, 5.772197], [3.650156, 8.963011, 17.629069], [5.109543, 2.66239, 18.172069], [3.649791, 5.010787, 18.879335], [5.108085, 7.456937, 19.696164], [3.651462, 1.16583, 20.35391], [5.109289, 3.59435, 20.958711], [3.650875, 6.002895, 21.726111], [5.109133, 8.429249, 22.420584], [3.651898, 1.26259, 0.341876], [5.109289, 3.689725, 1.03113], [3.65068, 6.099571, 1.797268], [5.109112, 8.527336, 2.409752], [3.651019, 2.239349, 3.063539], [5.109036, 4.682773, 3.878924], [3.652697, 7.035835, 4.583306], [5.110495, 0.737801, 5.129625], [5.114056, 6.581829, 16.985992], [3.650884, 2.232634, 15.746633], [5.107495, 4.602025, 15.078314], [3.649512, 7.084966, 14.584413], [5.132737, 0.662785, 13.810659], [3.64881, 3.098203, 13.031348], [5.130468, 5.637457, 12.399195], [3.682537, 8.034512, 11.783588], [5.120244, 1.640193, 10.996482], [3.654438, 4.11809, 10.367315], [5.123006, 6.622754, 9.747784], [3.645443, 9.03925, 8.895936], [5.11061, 2.631843, 8.199096], [3.648079, 5.101711, 7.682204], [5.112044, 7.472052, 7.015993], [3.651975, 3.11871, 5.772197], [6.566997, 8.962208, 17.634515], [8.024451, 2.66239, 18.172069], [6.566997, 5.014455, 18.874606], [8.025909, 7.456937, 19.696164], [6.566997, 1.168149, 20.353278], [8.024705, 3.59435, 20.958711], [6.566997, 6.002411, 21.724019], [8.024861, 8.429249, 22.420584], [6.566997, 1.263597, 0.340641], [8.024705, 3.689725, 1.03113], [6.566997, 6.099712, 1.795493], [8.024881, 8.527336, 2.409752], [6.566997, 2.239162, 3.064995], [8.024957, 4.682773, 3.878924], [6.566997, 7.034336, 4.582427], [8.023498, 0.737801, 5.129625], [8.019938, 6.581829, 16.985992], [6.566997, 2.216253, 15.739945], [8.026498, 4.602025, 15.078314], [6.566997, 7.074569, 14.525601], [8.001257, 0.662785, 13.810659], [6.566997, 3.120497, 13.035878], [8.003525, 5.637457, 12.399195], [6.566997, 8.039142, 11.767172], [8.01375, 1.640193, 10.996482], [6.566997, 4.091022, 10.359912], [8.010988, 6.622754, 9.747784], [6.566997, 9.015473, 8.94539], [8.023384, 2.631843, 8.199096], [6.566997, 5.10125, 7.687505], [8.02195, 7.472052, 7.015993], [6.566997, 3.122871, 5.775501]]}}, {"cell": "Σ9(221) tilt boundary with one Mn", "site": "in place of one Au, 0.0 Å from site 6, with like sites only 2.92 Å apart, 11 neighbours at 2.81–2.93 Å and the next at 4.11, +4.4 µB", "energy_from_the_grain_eV": 0.072, "dft_version": "0.2.0", "k_mesh": [4, 4, 2], "energy_eV": -1254434.9183825555, "stress_GPa": [[2.0407, -0.0, -0.0], [-0.0, 0.9461, -0.0284], [-0.0, -0.0284, 0.2345]], "total_site_moment_bohr_magnetons": 4.52, "start_made_by": "relaxation in the learned potential PET-OMat", "start_angstrom": {"symbols": ["Au", "Au", "Au", "Au", "Au", "Au", "Au", "Au", "Au", "Au", "Au", "Au", "Au", "Au", "Au", "Au", "Au", "Au", "Au", "Au", "Au", "Au", "Au", "Au", "Au", "Au", "Au", "Au", "Au", "Au", "Au", "Au", "Au", "Au", "Au", "Au", "Au", "Au", "Au", "Au", "Au", "Au", "Au", "Au", "Au", "Au", "Au", "Au", "Au", "Au", "Au", "Au", "Au", "Au", "Au", "Au", "Au", "Au", "Au", "Au", "Au", "Au", "Au", "Au", "Au", "Au", "Mn", "Au", "Au", "Au", "Au", "Au", "Au", "Au", "Au", "Au", "Au", "Au", "Au", "Au", "Au", "Au", "Au", "Au", "Au", "Au", "Au", "Au", "Au", "Au", "Au", "Au", "Au", "Au", "Au", "Au"], "cell": [[8.748961, 0.0, 0.0], [0.0, 8.748961, 0.0], [0.0, 0.874896, 22.723757]], "positions": [[0.733582, 8.957493, 17.640873], [2.192516, 2.68045, 18.182351], [0.696057, 5.026703, 18.889113], [2.192516, 7.469433, 19.697936], [0.733489, 1.195932, 20.343276], [2.192516, 3.617482, 20.957786], [0.739279, 6.018974, 21.73105], [2.192516, 8.45055, 22.408062], [0.735558, 1.266086, 0.338282], [2.192516, 3.687906, 1.026311], [0.731752, 6.104722, 1.782726], [2.192516, 8.523311, 2.411182], [0.734146, 2.239518, 3.057845], [2.192516, 4.68978, 3.864312], [0.73281, 7.038501, 4.573281], [2.192516, 0.740744, 5.1284], [2.192516, 6.552677, 17.007897], [0.73611, 2.221221, 15.764229], [2.192516, 4.59152, 15.082057], [0.737855, 7.064203, 14.594149], [2.192516, 0.662913, 13.868086], [0.731446, 3.083444, 13.037633], [2.192516, 5.584504, 12.405225], [0.734245, 8.026704, 11.794716], [2.192516, 1.660055, 10.974635], [0.73266, 4.09789, 10.361161], [2.192516, 6.60448, 9.732881], [0.735142, 9.025221, 8.896109], [2.192516, 2.622983, 8.17824], [0.734282, 5.094307, 7.686892], [2.192516, 7.46147, 7.003593], [0.734696, 3.131251, 5.759091], [3.651451, 8.957493, 17.640873], [5.13857, 2.727282, 18.171442], [3.688975, 5.026703, 18.889113], [5.11492, 7.458304, 19.692546], [3.651543, 1.195932, 20.343276], [5.123706, 3.617318, 20.935842], [3.645754, 6.018974, 21.73105], [5.110297, 8.442924, 22.410502], [3.649475, 1.266086, 0.338282], [5.110616, 3.693449, 1.02197], [3.65328, 6.104722, 1.782726], [5.110379, 8.530656, 2.403431], [3.650887, 2.239518, 3.057845], [5.109503, 4.689817, 3.86536], [3.652222, 7.038501, 4.573281], [5.108782, 0.740709, 5.125821], [5.142086, 6.550779, 17.02389], [3.648923, 2.221221, 15.764229], [5.105798, 4.596033, 15.095219], [3.647178, 7.064203, 14.594149], [5.106218, 0.658875, 13.871607], [3.653586, 3.083444, 13.037633], [5.106729, 5.586364, 12.413558], [3.650787, 8.026704, 11.794716], [5.108992, 1.658227, 10.969996], [3.652372, 4.09789, 10.361161], [5.108817, 6.603788, 9.734832], [3.649891, 9.025221, 8.896109], [5.109423, 2.621234, 8.175414], [3.65075, 5.094307, 7.686892], [5.109182, 7.462849, 7.005269], [3.650336, 3.131251, 5.759091], [6.566997, 8.981279, 17.636704], [7.995423, 2.727282, 18.171442], [6.566997, 5.059454, 18.943548], [8.019074, 7.458304, 19.692546], [6.566997, 1.175951, 20.349843], [8.010287, 3.617318, 20.935842], [6.566997, 5.99776, 21.683457], [8.023697, 8.442924, 22.410502], [6.566997, 1.272877, 0.334237], [8.023378, 3.693449, 1.02197], [6.566997, 6.102626, 1.774906], [8.023615, 8.530656, 2.403431], [6.566997, 2.241223, 3.05669], [8.02449, 4.689817, 3.86536], [6.566997, 7.040385, 4.571421], [8.025212, 0.740709, 5.125821], [7.991907, 6.550779, 17.02389], [6.566997, 2.226883, 15.747545], [8.028196, 4.596033, 15.095219], [6.566997, 7.062692, 14.5876], [8.027776, 0.658875, 13.871607], [6.566997, 3.083449, 13.033795], [8.027265, 5.586364, 12.413558], [6.566997, 8.026554, 11.798048], [8.025002, 1.658227, 10.969996], [6.566997, 4.100985, 10.363585], [8.025176, 6.603788, 9.734832], [6.566997, 9.022962, 8.897647], [8.02457, 2.621234, 8.175414], [6.566997, 5.09355, 7.687601], [8.024812, 7.462849, 7.005269], [6.566997, 3.131245, 5.75779]]}, "relaxed_by_dft_angstrom": {"symbols": ["Au", "Au", "Au", "Au", "Au", "Au", "Au", "Au", "Au", "Au", "Au", "Au", "Au", "Au", "Au", "Au", "Au", "Au", "Au", "Au", "Au", "Au", "Au", "Au", "Au", "Au", "Au", "Au", "Au", "Au", "Au", "Au", "Au", "Au", "Au", "Au", "Au", "Au", "Au", "Au", "Au", "Au", "Au", "Au", "Au", "Au", "Au", "Au", "Au", "Au", "Au", "Au", "Au", "Au", "Au", "Au", "Au", "Au", "Au", "Au", "Au", "Au", "Au", "Au", "Au", "Au", "Mn", "Au", "Au", "Au", "Au", "Au", "Au", "Au", "Au", "Au", "Au", "Au", "Au", "Au", "Au", "Au", "Au", "Au", "Au", "Au", "Au", "Au", "Au", "Au", "Au", "Au", "Au", "Au", "Au", "Au"], "cell": [[8.748961, 0.0, 0.0], [0.0, 8.748961, 0.0], [0.0, 0.874896, 22.723757]], "positions": [[0.73376, 8.962333, 17.652779], [2.192516, 2.67629, 18.193156], [0.699843, 5.025517, 18.882354], [2.192516, 7.46541, 19.700779], [0.734837, 1.186519, 20.36192], [2.192516, 3.613541, 20.963306], [0.738157, 6.013282, 21.731562], [2.192516, 8.440268, 22.420745], [0.734912, 1.27098, 0.342051], [2.192516, 3.694738, 1.030612], [0.732322, 6.106333, 1.791985], [2.192516, 8.528287, 2.409169], [0.732282, 2.244863, 3.056696], [2.192516, 4.689094, 3.870056], [0.733258, 7.039249, 4.575345], [2.192516, 0.738079, 5.123626], [2.192516, 6.561727, 17.0025], [0.734391, 2.225948, 15.768772], [2.192516, 4.594089, 15.078962], [0.73976, 7.066465, 14.584077], [2.192516, 0.668333, 13.870102], [0.732142, 3.084028, 13.03816], [2.192516, 5.582856, 12.397579], [0.73381, 8.027548, 11.794688], [2.192516, 1.658391, 10.974563], [0.733448, 4.093743, 10.357293], [2.192516, 6.603454, 9.729306], [0.734681, 9.023117, 8.899506], [2.192516, 2.620524, 8.177724], [0.734327, 5.092358, 7.683762], [2.192516, 7.463428, 7.004584], [0.734438, 3.12456, 5.759236], [3.651273, 8.962333, 17.652779], [5.135747, 2.719738, 18.181959], [3.685189, 5.025517, 18.882354], [5.115161, 7.45045, 19.693266], [3.650195, 1.186519, 20.36192], [5.12238, 3.61415, 20.932689], [3.646876, 6.013282, 21.731562], [5.11243, 8.432178, 22.416342], [3.65012, 1.27098, 0.342051], [5.112192, 3.700133, 1.02049], [3.652711, 6.106333, 1.791985], [5.109976, 8.535044, 2.398321], [3.65275, 2.244863, 3.056696], [5.109567, 4.690957, 3.869594], [3.651774, 7.039249, 4.575345], [5.109116, 0.739002, 5.121626], [5.138881, 6.565714, 17.013606], [3.650641, 2.225948, 15.768772], [5.10578, 4.60383, 15.086539], [3.645273, 7.066465, 14.584077], [5.106588, 0.66461, 13.87197], [3.652891, 3.084028, 13.03816], [5.106797, 5.585397, 12.403689], [3.651223, 8.027548, 11.794688], [5.10895, 1.659489, 10.971625], [3.651585, 4.093743, 10.357293], [5.108178, 6.602098, 9.7309], [3.650351, 9.023117, 8.899506], [5.110486, 2.618057, 8.173816], [3.650706, 5.092358, 7.683762], [5.10965, 7.464588, 7.005148], [3.650594, 3.12456, 5.759236], [6.566997, 8.985161, 17.64256], [7.998247, 2.719738, 18.181959], [6.566997, 5.049815, 18.905656], [8.018832, 7.45045, 19.693266], [6.566997, 1.16435, 20.362916], [8.011613, 3.61415, 20.932689], [6.566997, 5.990625, 21.680433], [8.021564, 8.432178, 22.416342], [6.566997, 1.280746, 0.332212], [8.021802, 3.700133, 1.02049], [6.566997, 6.105846, 1.784322], [8.024017, 8.535044, 2.398321], [6.566997, 2.244692, 3.053992], [8.024427, 4.690957, 3.869594], [6.566997, 7.04317, 4.572708], [8.024877, 0.739002, 5.121626], [7.995112, 6.565714, 17.013606], [6.566997, 2.233315, 15.752546], [8.028214, 4.60383, 15.086539], [6.566997, 7.068221, 14.578887], [8.027405, 0.66461, 13.87197], [6.566997, 3.087207, 13.033497], [8.027196, 5.585397, 12.403689], [6.566997, 8.027055, 11.79722], [8.025043, 1.659489, 10.971625], [6.566997, 4.097506, 10.357452], [8.025815, 6.602098, 9.7309], [6.566997, 9.021005, 8.903234], [8.023508, 2.618057, 8.173816], [6.566997, 5.092766, 7.683167], [8.024343, 7.464588, 7.005148], [6.566997, 3.127151, 5.756513]]}}, {"cell": "clean Σ11(113) tilt boundary", "k_mesh": [4, 4, 2], "energy_eV": -1263695.1050534805, "stress_GPa": [[1.6013, 0.0228, -0.0602], [0.0228, 1.009, -0.0839], [-0.0602, -0.0839, 0.1366]], "total_site_moment_bohr_magnetons": 0.0, "start_made_by": "relaxation in the learned potential PET-OMat", "start_angstrom": {"symbols": ["Au", "Au", "Au", "Au", "Au", "Au", "Au", "Au", "Au", "Au", "Au", "Au", "Au", "Au", "Au", "Au", "Au", "Au", "Au", "Au", "Au", "Au", "Au", "Au", "Au", "Au", "Au", "Au", "Au", "Au", "Au", "Au", "Au", "Au", "Au", "Au", "Au", "Au", "Au", "Au", "Au", "Au", "Au", "Au", "Au", "Au", "Au", "Au", "Au", "Au", "Au", "Au", "Au", "Au", "Au", "Au", "Au", "Au", "Au", "Au", "Au", "Au", "Au", "Au", "Au", "Au", "Au", "Au", "Au", "Au", "Au", "Au", "Au", "Au", "Au", "Au", "Au", "Au", "Au", "Au", "Au", "Au", "Au", "Au", "Au", "Au", "Au", "Au", "Au", "Au", "Au", "Au", "Au", "Au", "Au", "Au"], "cell": [[8.748961, 0.0, -0.0], [0.0, 9.672341, 0.0], [-1.45816, 0.322411, 20.203903]], "positions": [[1.474496, 0.889188, 15.903014], [1.472455, 3.501271, 17.052538], [0.012107, 1.27836, 18.371809], [0.009896, 3.880504, 19.562474], [2.925532, 1.340649, 0.649553], [2.923322, 3.942793, 1.840217], [1.462973, 1.719882, 3.159488], [1.460933, 4.331966, 4.309012], [0.013176, 3.117841, 14.535569], [1.46879, 0.89803, 13.159774], [1.469209, 3.515287, 12.022887], [0.009664, 1.307419, 10.686783], [2.925765, 3.913735, 9.525243], [1.46622, 1.705866, 8.18914], [1.466639, 4.323123, 7.052253], [2.922253, 2.103312, 5.676458], [2.932656, 5.725358, 15.903014], [2.930615, 8.337442, 17.052538], [1.470267, 6.114531, 18.371809], [1.468057, 8.716675, 19.562474], [4.383692, 6.17682, 0.649553], [4.381482, 8.778964, 1.840217], [2.921134, 6.556053, 3.159488], [2.919093, 9.168136, 4.309012], [1.471336, 7.954012, 14.535569], [2.92695, 5.734201, 13.159774], [2.927369, 8.351458, 12.022887], [1.467824, 6.143589, 10.686783], [4.383925, 8.749905, 9.525243], [2.92438, 6.542037, 8.18914], [2.924799, 9.159294, 7.052253], [4.380413, 6.939483, 5.676458], [4.390816, 0.889188, 15.903014], [4.388776, 3.501271, 17.052538], [2.928428, 1.27836, 18.371809], [2.926217, 3.880504, 19.562474], [5.841853, 1.340649, 0.649553], [5.839642, 3.942793, 1.840217], [4.379294, 1.719882, 3.159488], [4.377253, 4.331966, 4.309012], [2.929496, 3.117841, 14.535569], [4.38511, 0.89803, 13.159774], [4.385529, 3.515287, 12.022887], [2.925984, 1.307419, 10.686783], [5.842086, 3.913735, 9.525243], [4.382541, 1.705866, 8.18914], [4.382959, 4.323123, 7.052253], [5.838574, 2.103312, 5.676458], [5.848977, 5.725358, 15.903014], [5.846936, 8.337442, 17.052538], [4.386588, 6.114531, 18.371809], [4.384377, 8.716675, 19.562474], [7.300013, 6.17682, 0.649553], [7.297802, 8.778964, 1.840217], [5.837454, 6.556053, 3.159488], [5.835413, 9.168136, 4.309012], [4.387656, 7.954012, 14.535569], [5.84327, 5.734201, 13.159774], [5.843689, 8.351458, 12.022887], [4.384144, 6.143589, 10.686783], [7.300246, 8.749905, 9.525243], [5.840701, 6.542037, 8.18914], [5.84112, 9.159294, 7.052253], [7.296734, 6.939483, 5.676458], [7.307137, 0.889188, 15.903014], [7.305096, 3.501271, 17.052538], [5.844748, 1.27836, 18.371809], [5.842537, 3.880504, 19.562474], [0.009212, 1.340649, 0.649553], [0.007001, 3.942793, 1.840217], [7.295614, 1.719882, 3.159488], [7.293574, 4.331966, 4.309012], [5.845817, 3.117841, 14.535569], [7.301431, 0.89803, 13.159774], [7.30185, 3.515287, 12.022887], [5.842305, 1.307419, 10.686783], [0.009445, 3.913735, 9.525243], [7.298861, 1.705866, 8.18914], [7.29928, 4.323123, 7.052253], [0.005933, 2.103312, 5.676458], [0.016336, 5.725358, 15.903014], [0.014295, 8.337442, 17.052538], [7.302908, 6.114531, 18.371809], [7.300698, 8.716675, 19.562474], [1.467372, 6.17682, 0.649553], [1.465161, 8.778964, 1.840217], [0.004813, 6.556053, 3.159488], [0.002772, 9.168136, 4.309012], [7.303977, 7.954012, 14.535569], [0.010629, 5.734201, 13.159774], [0.011048, 8.351458, 12.022887], [7.300465, 6.143589, 10.686783], [1.467605, 8.749905, 9.525243], [0.00806, 6.542037, 8.18914], [0.008479, 9.159294, 7.052253], [1.464093, 6.939483, 5.676458]]}, "relaxed_by_dft_angstrom": {"symbols": ["Au", "Au", "Au", "Au", "Au", "Au", "Au", "Au", "Au", "Au", "Au", "Au", "Au", "Au", "Au", "Au", "Au", "Au", "Au", "Au", "Au", "Au", "Au", "Au", "Au", "Au", "Au", "Au", "Au", "Au", "Au", "Au", "Au", "Au", "Au", "Au", "Au", "Au", "Au", "Au", "Au", "Au", "Au", "Au", "Au", "Au", "Au", "Au", "Au", "Au", "Au", "Au", "Au", "Au", "Au", "Au", "Au", "Au", "Au", "Au", "Au", "Au", "Au", "Au", "Au", "Au", "Au", "Au", "Au", "Au", "Au", "Au", "Au", "Au", "Au", "Au", "Au", "Au", "Au", "Au", "Au", "Au", "Au", "Au", "Au", "Au", "Au", "Au", "Au", "Au", "Au", "Au", "Au", "Au", "Au", "Au"], "cell": [[8.748961, 0.0, 0.0], [0.0, 9.672341, 0.0], [-1.45816, 0.322411, 20.203903]], "positions": [[1.462733, 0.82337, 15.901835], [1.465332, 3.448402, 17.048125], [0.008065, 1.247848, 18.374719], [0.009498, 3.867455, 19.557189], [2.92593, 1.353698, 0.654838], [2.927363, 3.973306, 1.837307], [1.470097, 1.772751, 3.163901], [1.472696, 4.397784, 4.310191], [0.010022, 3.039723, 14.536268], [1.473554, 0.843399, 13.15572], [1.470501, 3.47619, 12.028495], [0.010741, 1.298794, 10.679949], [2.924688, 3.92236, 9.532078], [1.464928, 1.744964, 8.183531], [1.461875, 4.377754, 7.056307], [2.925407, 2.181431, 5.675758], [2.920893, 5.65954, 15.901835], [2.923492, 8.284573, 17.048125], [1.466226, 6.084018, 18.374719], [1.467659, 8.703626, 19.557189], [4.384091, 6.189869, 0.654838], [4.385524, 8.809476, 1.837307], [2.928257, 6.608922, 3.163901], [2.930856, 9.233954, 4.310191], [1.468182, 7.875893, 14.536268], [2.931714, 5.67957, 13.15572], [2.928662, 8.31236, 12.028495], [1.468901, 6.134964, 10.679949], [4.382848, 8.75853, 9.532078], [2.923088, 6.581134, 8.183531], [2.920035, 9.213925, 7.056307], [4.383567, 7.017601, 5.675758], [4.379053, 0.82337, 15.901835], [4.381652, 3.448402, 17.048125], [2.924386, 1.247848, 18.374719], [2.925819, 3.867455, 19.557189], [5.842251, 1.353698, 0.654838], [5.843684, 3.973306, 1.837307], [4.386417, 1.772751, 3.163901], [4.389017, 4.397784, 4.310191], [2.926343, 3.039723, 14.536268], [4.389874, 0.843399, 13.15572], [4.386822, 3.47619, 12.028495], [2.927061, 1.298794, 10.679949], [5.841008, 3.92236, 9.532078], [4.381248, 1.744964, 8.183531], [4.378195, 4.377754, 7.056307], [5.841727, 2.181431, 5.675758], [5.837213, 5.65954, 15.901835], [5.839812, 8.284573, 17.048125], [4.382546, 6.084018, 18.374719], [4.383979, 8.703626, 19.557189], [7.300411, 6.189869, 0.654838], [7.301844, 8.809476, 1.837307], [5.844578, 6.608922, 3.163901], [5.847177, 9.233954, 4.310191], [4.384503, 7.875893, 14.536268], [5.848035, 5.67957, 13.15572], [5.844982, 8.31236, 12.028495], [4.385221, 6.134964, 10.679949], [7.299168, 8.75853, 9.532078], [5.839408, 6.581134, 8.183531], [5.836355, 9.213925, 7.056307], [7.299887, 7.017601, 5.675758], [7.295373, 0.82337, 15.901835], [7.297973, 3.448402, 17.048125], [5.840706, 1.247848, 18.374719], [5.842139, 3.867455, 19.557189], [0.00961, 1.353698, 0.654838], [0.011043, 3.973306, 1.837307], [7.302738, 1.772751, 3.163901], [7.305337, 4.397784, 4.310191], [5.842663, 3.039723, 14.536268], [7.306195, 0.843399, 13.15572], [7.303142, 3.47619, 12.028495], [5.843382, 1.298794, 10.679949], [0.008368, 3.92236, 9.532078], [7.297568, 1.744964, 8.183531], [7.294516, 4.377754, 7.056307], [0.009086, 2.181431, 5.675758], [0.004572, 5.65954, 15.901835], [0.007172, 8.284573, 17.048125], [7.298866, 6.084018, 18.374719], [7.300299, 8.703626, 19.557189], [1.46777, 6.189869, 0.654838], [1.469203, 8.809476, 1.837307], [0.011937, 6.608922, 3.163901], [0.014536, 9.233954, 4.310191], [7.300823, 7.875893, 14.536268], [0.015394, 5.67957, 13.15572], [0.012341, 8.31236, 12.028495], [7.301542, 6.134964, 10.679949], [1.466528, 8.75853, 9.532078], [0.006767, 6.581134, 8.183531], [0.003715, 9.213925, 7.056307], [1.467247, 7.017601, 5.675758]]}}, {"cell": "Σ11(113) tilt boundary with one Mn", "site": "in place of one Au, 0.0 Å from site 2, with like sites only 2.92 Å apart, 12 neighbours at 2.82–2.96 Å and the next at 4.10, +4.4 µB", "energy_from_the_grain_eV": -0.022, "dft_version": "0.2.0", "k_mesh": [4, 4, 2], "energy_eV": -1254436.4689222276, "stress_GPa": [[1.7894, 0.0266, -0.0487], [0.0266, 1.1263, -0.0785], [-0.0487, -0.0785, 0.3032]], "total_site_moment_bohr_magnetons": 4.51, "start_made_by": "relaxation in the learned potential PET-OMat", "start_angstrom": {"symbols": ["Au", "Au", "Au", "Au", "Au", "Au", "Au", "Au", "Au", "Au", "Au", "Au", "Au", "Au", "Au", "Au", "Au", "Au", "Au", "Au", "Au", "Au", "Au", "Au", "Au", "Au", "Au", "Au", "Au", "Au", "Au", "Au", "Au", "Au", "Au", "Au", "Au", "Au", "Au", "Au", "Au", "Au", "Au", "Au", "Au", "Au", "Au", "Au", "Au", "Au", "Au", "Au", "Au", "Au", "Au", "Au", "Au", "Au", "Mn", "Au", "Au", "Au", "Au", "Au", "Au", "Au", "Au", "Au", "Au", "Au", "Au", "Au", "Au", "Au", "Au", "Au", "Au", "Au", "Au", "Au", "Au", "Au", "Au", "Au", "Au", "Au", "Au", "Au", "Au", "Au", "Au", "Au", "Au", "Au", "Au", "Au"], "cell": [[8.748961, 0.0, 0.0], [0.0, 9.672341, 0.0], [-1.45816, 0.322411, 20.203903]], "positions": [[1.461606, 0.806477, 15.898867], [1.4628, 3.43686, 17.055046], [0.006524, 1.246282, 18.374393], [0.008021, 3.872957, 19.561956], [2.924903, 1.365515, 0.656581], [2.928247, 3.98929, 1.844202], [1.470487, 1.793193, 3.169504], [1.47494, 4.418713, 4.32138], [0.009461, 3.012815, 14.540965], [1.473103, 0.803118, 13.152971], [1.474843, 3.450011, 12.037525], [0.021583, 1.3073, 10.681504], [2.932365, 3.936671, 9.546916], [1.470913, 1.761408, 8.185729], [1.463569, 4.403045, 7.070684], [2.928027, 2.204196, 5.68503], [2.914502, 5.64974, 15.906863], [2.920982, 8.275304, 17.048781], [1.466016, 6.083527, 18.380099], [1.46917, 8.711664, 19.565726], [4.38548, 6.201634, 0.658583], [4.387571, 8.826144, 1.844413], [2.930088, 6.627733, 3.170952], [2.927504, 9.255844, 4.314506], [1.465845, 7.850686, 14.532768], [2.92881, 5.647282, 13.161423], [2.964515, 8.287169, 12.026839], [1.472051, 6.137321, 10.688655], [4.403386, 8.76814, 9.564104], [2.927679, 6.602458, 8.199112], [2.925046, 9.234553, 7.064165], [4.381661, 7.041903, 5.684083], [4.373639, 0.802953, 15.897105], [4.378256, 3.43771, 17.044838], [2.926053, 1.246916, 18.374504], [2.92824, 3.873029, 19.56186], [5.842414, 1.366287, 0.6573], [5.845709, 3.990141, 1.843894], [4.386552, 1.79397, 3.169683], [4.391541, 4.419711, 4.32149], [2.925891, 3.013595, 14.539565], [4.413128, 0.780521, 13.139912], [4.400097, 3.459651, 12.04935], [2.924902, 1.306621, 10.682414], [5.84615, 3.935564, 9.549571], [4.388223, 1.76517, 8.19615], [4.377896, 4.39931, 7.07087], [5.843504, 2.207767, 5.684879], [5.831539, 5.643549, 15.894672], [5.838727, 8.274456, 17.044934], [4.383079, 6.084235, 18.371587], [4.384876, 8.708842, 19.558015], [7.301095, 6.201041, 0.655523], [7.300782, 8.825779, 1.841752], [5.846735, 6.629358, 3.169965], [5.845296, 9.25643, 4.318941], [4.402416, 7.862461, 14.500137], [5.8518, 5.718458, 13.145483], [5.844475, 8.300421, 12.019085], [4.406263, 6.158034, 10.700618], [7.284967, 8.768909, 9.564527], [5.841056, 6.600272, 8.177993], [5.84194, 9.242149, 7.065983], [7.302593, 7.04292, 5.684255], [7.297997, 0.803101, 15.896802], [7.295692, 3.436891, 17.045317], [5.84064, 1.24722, 18.371373], [5.843064, 3.874028, 19.55704], [0.007105, 1.366202, 0.657262], [0.011715, 3.989771, 1.844636], [7.302836, 1.794766, 3.170766], [7.306862, 4.421382, 4.321602], [5.841474, 3.010038, 14.540775], [7.28299, 0.779464, 13.138787], [7.298715, 3.460199, 12.050579], [5.847177, 1.279189, 10.698141], [0.009787, 3.93738, 9.547483], [7.302329, 1.765511, 8.195631], [7.298176, 4.399902, 7.070989], [0.01101, 2.205494, 5.685529], [-0.001646, 5.64985, 15.90778], [0.007337, 8.275344, 17.049358], [7.298043, 6.083852, 18.372283], [7.3007, 8.709046, 19.558357], [1.467818, 6.201839, 0.65955], [1.466688, 8.825475, 1.842262], [0.013388, 6.628766, 3.170951], [0.012511, 9.257139, 4.3162], [7.278589, 7.862778, 14.500171], [0.027337, 5.646763, 13.162236], [-0.022115, 8.286771, 12.027125], [7.2852, 6.159458, 10.701455], [1.470266, 8.76615, 9.541144], [0.006059, 6.602499, 8.200669], [0.009979, 9.234536, 7.065365], [1.467034, 7.039621, 5.687244]]}, "relaxed_by_dft_angstrom": {"symbols": ["Au", "Au", "Au", "Au", "Au", "Au", "Au", "Au", "Au", "Au", "Au", "Au", "Au", "Au", "Au", "Au", "Au", "Au", "Au", "Au", "Au", "Au", "Au", "Au", "Au", "Au", "Au", "Au", "Au", "Au", "Au", "Au", "Au", "Au", "Au", "Au", "Au", "Au", "Au", "Au", "Au", "Au", "Au", "Au", "Au", "Au", "Au", "Au", "Au", "Au", "Au", "Au", "Au", "Au", "Au", "Au", "Au", "Au", "Mn", "Au", "Au", "Au", "Au", "Au", "Au", "Au", "Au", "Au", "Au", "Au", "Au", "Au", "Au", "Au", "Au", "Au", "Au", "Au", "Au", "Au", "Au", "Au", "Au", "Au", "Au", "Au", "Au", "Au", "Au", "Au", "Au", "Au", "Au", "Au", "Au", "Au"], "cell": [[8.748961, 0.0, 0.0], [0.0, 9.672341, 0.0], [-1.45816, 0.322411, 20.203903]], "positions": [[1.461606, 0.806477, 15.898867], [1.4628, 3.43686, 17.055046], [0.006524, 1.246282, 18.374393], [0.008021, 3.872957, 19.561956], [2.924903, 1.365515, 0.656581], [2.928247, 3.98929, 1.844202], [1.470487, 1.793193, 3.169504], [1.47494, 4.418713, 4.32138], [0.009461, 3.012815, 14.540965], [1.473103, 0.803118, 13.152971], [1.474843, 3.450011, 12.037525], [0.021583, 1.3073, 10.681504], [2.932365, 3.936671, 9.546916], [1.470913, 1.761408, 8.185729], [1.463569, 4.403045, 7.070684], [2.928027, 2.204196, 5.68503], [2.914502, 5.64974, 15.906863], [2.920982, 8.275304, 17.048781], [1.466016, 6.083527, 18.380099], [1.46917, 8.711664, 19.565726], [4.38548, 6.201634, 0.658583], [4.387571, 8.826144, 1.844413], [2.930088, 6.627733, 3.170952], [2.927504, 9.255844, 4.314506], [1.465845, 7.850686, 14.532768], [2.92881, 5.647282, 13.161423], [2.964515, 8.287169, 12.026839], [1.472051, 6.137321, 10.688655], [4.403386, 8.76814, 9.564104], [2.927679, 6.602458, 8.199112], [2.925046, 9.234553, 7.064165], [4.381661, 7.041903, 5.684083], [4.373639, 0.802953, 15.897105], [4.378256, 3.43771, 17.044838], [2.926053, 1.246916, 18.374504], [2.92824, 3.873029, 19.56186], [5.842414, 1.366287, 0.6573], [5.845709, 3.990141, 1.843894], [4.386552, 1.79397, 3.169683], [4.391541, 4.419711, 4.32149], [2.925891, 3.013595, 14.539565], [4.413128, 0.780521, 13.139912], [4.400097, 3.459651, 12.04935], [2.924902, 1.306621, 10.682414], [5.84615, 3.935564, 9.549571], [4.388223, 1.76517, 8.19615], [4.377896, 4.39931, 7.07087], [5.843504, 2.207767, 5.684879], [5.831539, 5.643549, 15.894672], [5.838727, 8.274456, 17.044934], [4.383079, 6.084235, 18.371587], [4.384876, 8.708842, 19.558015], [7.301095, 6.201041, 0.655523], [7.300782, 8.825779, 1.841752], [5.846735, 6.629358, 3.169965], [5.845296, 9.25643, 4.318941], [4.402416, 7.862461, 14.500137], [5.8518, 5.718458, 13.145483], [5.844475, 8.300421, 12.019085], [4.406263, 6.158034, 10.700618], [7.284967, 8.768909, 9.564527], [5.841056, 6.600272, 8.177993], [5.84194, 9.242149, 7.065983], [7.302593, 7.04292, 5.684255], [7.297997, 0.803101, 15.896802], [7.295692, 3.436891, 17.045317], [5.84064, 1.24722, 18.371373], [5.843064, 3.874028, 19.55704], [0.007105, 1.366202, 0.657262], [0.011715, 3.989771, 1.844636], [7.302836, 1.794766, 3.170766], [7.306862, 4.421382, 4.321602], [5.841474, 3.010038, 14.540775], [7.28299, 0.779464, 13.138787], [7.298715, 3.460199, 12.050579], [5.847177, 1.279189, 10.698141], [0.009787, 3.93738, 9.547483], [7.302329, 1.765511, 8.195631], [7.298176, 4.399902, 7.070989], [0.01101, 2.205494, 5.685529], [-0.001646, 5.64985, 15.90778], [0.007337, 8.275344, 17.049358], [7.298043, 6.083852, 18.372283], [7.3007, 8.709046, 19.558357], [1.467818, 6.201839, 0.65955], [1.466688, 8.825475, 1.842262], [0.013388, 6.628766, 3.170951], [0.012511, 9.257139, 4.3162], [7.278589, 7.862778, 14.500171], [0.027337, 5.646763, 13.162236], [-0.022115, 8.286771, 12.027125], [7.2852, 6.159458, 10.701455], [1.470266, 8.76615, 9.541144], [0.006059, 6.602499, 8.200669], [0.009979, 9.234536, 7.065365], [1.467034, 7.039621, 5.687244]]}}, {"cell": "Σ11(113) tilt boundary with one Mn", "site": "in place of one Au, 0.0 Å from site 1, with like sites only 2.75 Å apart, 11 neighbours at 2.69–2.94 Å and the next at 4.00, +4.3 µB", "energy_from_the_grain_eV": 0.04, "dft_version": "0.2.0", "k_mesh": [4, 4, 2], "energy_eV": -1254436.4077508142, "stress_GPa": [[1.7814, 0.0246, -0.0559], [0.0246, 1.1714, -0.0575], [-0.0559, -0.0575, 0.2439]], "total_site_moment_bohr_magnetons": 4.46, "start_made_by": "relaxation in the learned potential PET-OMat", "start_angstrom": {"symbols": ["Au", "Au", "Au", "Au", "Au", "Au", "Au", "Au", "Au", "Au", "Au", "Au", "Au", "Au", "Au", "Au", "Au", "Au", "Au", "Au", "Au", "Au", "Au", "Au", "Au", "Au", "Au", "Au", "Au", "Au", "Au", "Au", "Au", "Au", "Au", "Au", "Au", "Au", "Au", "Au", "Au", "Au", "Au", "Au", "Au", "Au", "Mn", "Au", "Au", "Au", "Au", "Au", "Au", "Au", "Au", "Au", "Au", "Au", "Au", "Au", "Au", "Au", "Au", "Au", "Au", "Au", "Au", "Au", "Au", "Au", "Au", "Au", "Au", "Au", "Au", "Au", "Au", "Au", "Au", "Au", "Au", "Au", "Au", "Au", "Au", "Au", "Au", "Au", "Au", "Au", "Au", "Au", "Au", "Au", "Au", "Au"], "cell": [[8.748961, 0.0, 0.0], [0.0, 9.672341, 0.0], [-1.45816, 0.322411, 20.203903]], "positions": [[1.465704, 0.81184, 15.904479], [1.465198, 3.441611, 17.058137], [0.010603, 1.24606, 18.378837], [0.007524, 3.871539, 19.561155], [2.924159, 1.365645, 0.663714], [2.933575, 3.988981, 1.851206], [1.46943, 1.80154, 3.172967], [1.4728, 4.433156, 4.307855], [0.010044, 3.023452, 14.546266], [1.472396, 0.829549, 13.155958], [1.474075, 3.464732, 12.031557], [0.01428, 1.302394, 10.686318], [2.942043, 3.921306, 9.496916], [1.461782, 1.742119, 8.189603], [1.506697, 4.385373, 7.048552], [2.937986, 2.238885, 5.704359], [2.917255, 5.648814, 15.903175], [2.92466, 8.27618, 17.052579], [1.467342, 6.083424, 18.379861], [1.470802, 8.708821, 19.56522], [4.384577, 6.200212, 0.66479], [4.384303, 8.83008, 1.852166], [2.935595, 6.629935, 3.171022], [2.929546, 9.268263, 4.32428], [1.467599, 7.862, 14.537826], [2.934116, 5.663228, 13.154258], [2.929009, 8.297591, 12.026842], [1.472629, 6.119235, 10.674583], [4.387099, 8.748211, 9.535371], [2.942526, 6.556083, 8.164725], [2.935534, 9.227007, 7.071013], [4.384377, 7.00022, 5.691931], [4.37986, 0.811838, 15.906106], [4.379885, 3.441617, 17.054175], [2.925398, 1.247599, 18.382031], [2.926771, 3.872481, 19.569316], [5.841492, 1.366419, 0.664367], [5.83929, 3.989746, 1.851589], [4.385111, 1.810202, 3.175801], [4.390412, 4.426166, 4.400095], [2.925414, 3.02609, 14.540238], [4.389349, 0.826618, 13.158741], [4.388836, 3.458696, 12.023772], [2.933862, 1.293307, 10.680209], [5.82853, 3.92164, 9.496425], [4.386567, 1.795302, 8.17352], [4.378093, 4.389584, 7.088023], [5.832324, 2.241311, 5.703936], [5.833422, 5.649408, 15.903371], [5.840134, 8.275208, 17.054449], [4.3824, 6.083943, 18.379612], [4.383903, 8.708989, 19.566487], [7.297649, 6.203164, 0.661922], [7.298815, 8.830659, 1.849518], [5.840094, 6.631132, 3.171214], [5.839851, 9.269387, 4.323848], [4.384084, 7.861806, 14.536325], [5.851644, 5.663411, 13.153692], [5.847216, 8.29739, 12.0264], [4.387156, 6.119716, 10.685325], [7.303681, 8.751867, 9.538623], [5.822291, 6.554908, 8.164235], [5.833669, 9.226739, 7.070294], [7.304074, 7.050954, 5.677233], [7.295235, 0.80983, 15.905513], [7.29413, 3.439856, 17.046668], [5.840766, 1.245752, 18.379985], [5.844326, 3.872754, 19.560692], [0.008295, 1.365009, 0.65916], [0.01178, 3.99532, 1.8394], [7.301682, 1.80163, 3.173943], [7.309357, 4.434123, 4.307231], [5.838302, 3.025885, 14.535746], [7.305883, 0.829875, 13.156666], [7.304393, 3.465839, 12.030612], [5.844274, 1.293334, 10.679594], [0.01076, 3.920275, 9.524163], [7.311567, 1.741466, 8.188387], [7.250927, 4.385598, 7.048055], [0.011601, 2.216321, 5.681674], [0.000112, 5.648781, 15.905051], [0.00802, 8.276708, 17.052986], [7.299973, 6.08382, 18.38211], [7.302457, 8.708736, 19.566365], [1.472765, 6.202783, 0.662877], [1.470473, 8.830192, 1.849488], [0.01345, 6.644471, 3.164155], [0.010525, 9.272208, 4.323893], [7.299614, 7.861858, 14.537611], [0.018235, 5.664687, 13.15683], [0.013794, 8.296645, 12.028105], [7.303361, 6.120559, 10.673202], [1.470098, 8.751923, 9.539339], [0.009003, 6.567712, 8.180374], [0.010535, 9.216902, 7.070563], [1.464053, 7.049963, 5.677194]]}, "relaxed_by_dft_angstrom": {"symbols": ["Au", "Au", "Au", "Au", "Au", "Au", "Au", "Au", "Au", "Au", "Au", "Au", "Au", "Au", "Au", "Au", "Au", "Au", "Au", "Au", "Au", "Au", "Au", "Au", "Au", "Au", "Au", "Au", "Au", "Au", "Au", "Au", "Au", "Au", "Au", "Au", "Au", "Au", "Au", "Au", "Au", "Au", "Au", "Au", "Au", "Au", "Mn", "Au", "Au", "Au", "Au", "Au", "Au", "Au", "Au", "Au", "Au", "Au", "Au", "Au", "Au", "Au", "Au", "Au", "Au", "Au", "Au", "Au", "Au", "Au", "Au", "Au", "Au", "Au", "Au", "Au", "Au", "Au", "Au", "Au", "Au", "Au", "Au", "Au", "Au", "Au", "Au", "Au", "Au", "Au", "Au", "Au", "Au", "Au", "Au", "Au"], "cell": [[8.748961, 0.0, 0.0], [0.0, 9.672341, 0.0], [-1.45816, 0.322411, 20.203903]], "positions": [[1.466603, 0.809688, 15.906195], [1.466476, 3.44013, 17.056018], [0.008209, 1.245551, 18.380284], [0.005732, 3.873458, 19.5607], [2.924515, 1.368185, 0.659946], [2.929889, 3.98968, 1.844884], [1.470501, 1.798386, 3.171509], [1.475522, 4.42833, 4.315385], [0.011711, 3.02507, 14.548674], [1.473625, 0.831695, 13.157922], [1.474398, 3.467241, 12.030337], [0.012229, 1.304517, 10.689324], [2.942651, 3.933848, 9.491709], [1.463319, 1.742812, 8.18709], [1.495672, 4.381424, 7.057291], [2.937567, 2.232302, 5.70077], [2.921854, 5.64772, 15.906364], [2.924643, 8.275273, 17.055803], [1.464233, 6.084943, 18.378141], [1.468425, 8.7101, 19.568258], [4.384839, 6.200647, 0.658918], [4.385782, 8.832239, 1.84866], [2.936588, 6.629251, 3.166489], [2.933342, 9.264456, 4.321203], [1.468598, 7.862828, 14.53937], [2.932433, 5.665786, 13.158008], [2.927505, 8.302215, 12.028741], [1.472255, 6.129017, 10.679237], [4.385014, 8.751956, 9.536175], [2.945348, 6.553685, 8.167673], [2.936341, 9.218296, 7.06855], [4.385596, 6.988279, 5.688662], [4.379995, 0.810762, 15.903571], [4.381627, 3.438515, 17.05322], [2.923736, 1.249071, 18.379802], [2.925746, 3.874617, 19.564622], [5.843143, 1.367944, 0.660324], [5.841681, 3.98951, 1.847508], [4.385327, 1.808151, 3.170813], [4.388189, 4.426046, 4.379161], [2.927149, 3.030632, 14.536548], [4.389201, 0.830379, 13.15493], [4.388067, 3.463295, 12.017105], [2.930444, 1.302333, 10.676377], [5.827414, 3.932332, 9.494549], [4.384328, 1.789735, 8.172408], [4.384601, 4.386073, 7.06391], [5.833554, 2.230586, 5.700971], [5.838658, 5.647586, 15.908044], [5.839803, 8.27602, 17.055645], [4.38266, 6.083853, 18.37952], [4.381945, 8.710704, 19.567095], [7.299417, 6.202408, 0.662539], [7.29999, 8.827971, 1.849164], [5.838003, 6.628321, 3.167488], [5.840203, 9.264326, 4.321712], [4.385495, 7.864632, 14.537899], [5.848705, 5.666535, 13.159322], [5.847539, 8.302977, 12.027858], [4.387504, 6.127907, 10.69202], [7.300826, 8.759549, 9.538499], [5.823059, 6.555137, 8.169078], [5.830395, 9.218447, 7.068361], [7.302925, 7.042038, 5.679161], [7.295867, 0.809881, 15.907605], [7.296685, 3.437897, 17.05258], [5.839094, 1.245299, 18.379515], [5.84311, 3.873221, 19.562176], [0.009454, 1.366502, 0.658813], [0.011785, 3.992914, 1.845322], [7.301288, 1.797772, 3.170913], [7.304898, 4.426861, 4.316332], [5.841721, 3.028281, 14.537187], [7.305717, 0.831852, 13.159414], [7.301012, 3.46697, 12.033115], [5.843377, 1.300286, 10.677338], [0.010651, 3.923377, 9.53727], [7.305001, 1.743187, 8.187712], [7.267336, 4.38177, 7.057816], [0.010936, 2.202607, 5.679453], [0.003497, 5.648934, 15.906623], [0.007599, 8.277738, 17.056458], [7.298803, 6.084984, 18.381765], [7.299249, 8.708365, 19.56903], [1.470022, 6.203169, 0.662744], [1.470078, 8.828634, 1.849416], [0.01207, 6.635537, 3.168313], [0.012489, 9.26378, 4.321422], [7.301856, 7.862692, 14.539099], [0.017014, 5.664701, 13.157941], [0.013372, 8.301687, 12.02889], [7.30146, 6.127163, 10.681058], [1.471203, 8.760393, 9.53719], [0.009473, 6.575954, 8.189169], [0.008567, 9.213606, 7.068439], [1.468862, 7.042183, 5.678413]]}}, {"cell": "Σ11(113) tilt boundary with one Mn", "site": "in place of one Au, 0.0 Å from site 3, with like sites only 2.92 Å apart, 12 neighbours at 2.88–2.97 Å and the next at 4.13, +4.4 µB", "energy_from_the_grain_eV": 0.049, "dft_version": "0.2.0", "k_mesh": [4, 4, 2], "energy_eV": -1254436.399479973, "stress_GPa": [[1.7925, 0.0235, -0.0501], [0.0235, 1.0672, -0.0636], [-0.0501, -0.0636, 0.2021]], "total_site_moment_bohr_magnetons": 4.58, "start_made_by": "relaxation in the learned potential PET-OMat", "start_angstrom": {"symbols": ["Au", "Au", "Au", "Au", "Au", "Au", "Au", "Au", "Au", "Au", "Au", "Au", "Au", "Au", "Au", "Au", "Au", "Au", "Au", "Au", "Au", "Au", "Au", "Au", "Au", "Au", "Au", "Au", "Au", "Au", "Au", "Mn", "Au", "Au", "Au", "Au", "Au", "Au", "Au", "Au", "Au", "Au", "Au", "Au", "Au", "Au", "Au", "Au", "Au", "Au", "Au", "Au", "Au", "Au", "Au", "Au", "Au", "Au", "Au", "Au", "Au", "Au", "Au", "Au", "Au", "Au", "Au", "Au", "Au", "Au", "Au", "Au", "Au", "Au", "Au", "Au", "Au", "Au", "Au", "Au", "Au", "Au", "Au", "Au", "Au", "Au", "Au", "Au", "Au", "Au", "Au", "Au", "Au", "Au", "Au", "Au"], "cell": [[8.748961, 0.0, 0.0], [0.0, 9.672341, 0.0], [-1.45816, 0.322411, 20.203903]], "positions": [[1.468009, 0.816461, 15.90728], [1.464721, 3.441793, 17.055802], [0.010335, 1.244898, 18.381479], [0.008806, 3.867649, 19.564337], [2.9227, 1.357645, 0.664188], [2.927997, 3.981841, 1.846065], [1.46898, 1.785634, 3.170293], [1.471045, 4.409216, 4.316667], [0.009324, 3.034253, 14.54287], [1.471708, 0.841475, 13.159225], [1.472584, 3.475803, 12.032763], [0.013859, 1.300187, 10.68021], [2.927607, 3.928434, 9.53358], [1.470429, 1.755747, 8.186884], [1.459077, 4.388631, 7.060781], [2.928544, 2.198324, 5.680522], [2.917424, 5.654653, 15.905902], [2.927026, 8.278911, 17.055029], [1.468697, 6.080877, 18.383783], [1.469069, 8.702847, 19.565979], [4.385302, 6.187387, 0.665997], [4.383539, 8.815778, 1.834251], [2.945372, 6.622455, 3.202706], [2.943767, 9.233395, 4.322387], [1.469331, 7.871957, 14.539411], [2.935494, 5.677944, 13.158181], [2.928723, 8.311219, 12.028939], [1.472229, 6.139472, 10.68292], [4.386941, 8.762191, 9.545783], [2.941849, 6.592925, 8.153448], [2.944735, 9.211643, 7.054956], [4.383106, 7.063777, 5.681401], [4.383295, 0.816611, 15.906066], [4.380494, 3.441992, 17.052645], [2.927047, 1.243338, 18.382833], [2.926354, 3.864327, 19.564441], [5.842987, 1.357163, 0.66416], [5.844725, 3.981744, 1.846214], [4.38367, 1.788109, 3.169724], [4.389514, 4.441257, 4.326814], [2.92481, 3.035331, 14.54049], [4.388875, 0.841626, 13.156961], [4.389178, 3.473228, 12.031194], [2.928215, 1.301219, 10.680664], [5.844986, 3.928801, 9.53294], [4.384868, 1.757463, 8.187601], [4.379674, 4.415256, 7.050048], [5.836306, 2.198139, 5.679691], [5.831932, 5.653281, 15.902109], [5.842734, 8.277861, 17.055219], [4.382927, 6.081072, 18.380039], [4.388067, 8.701956, 19.566788], [7.300881, 6.194961, 0.661969], [7.299875, 8.812081, 1.851184], [5.827993, 6.622601, 3.202148], [5.821708, 9.232782, 4.322096], [4.386055, 7.873878, 14.538527], [5.850397, 5.678589, 13.155194], [5.847745, 8.310987, 12.028833], [4.387193, 6.130933, 10.677503], [7.302832, 8.760069, 9.527949], [5.82318, 6.5931, 8.153468], [5.822087, 9.211731, 7.054683], [7.254154, 7.037388, 5.67935], [7.299423, 0.815631, 15.906209], [7.295781, 3.441969, 17.052827], [5.843713, 1.244014, 18.38118], [5.842044, 3.86739, 19.562847], [0.008299, 1.356557, 0.664631], [0.011022, 3.989223, 1.840978], [7.298855, 1.784549, 3.170857], [7.309573, 4.408984, 4.316642], [5.841291, 3.035505, 14.538758], [7.305376, 0.841017, 13.158937], [7.305765, 3.475925, 12.031996], [5.848885, 1.301054, 10.679867], [0.011844, 3.93599, 9.539968], [7.300289, 1.755489, 8.186014], [7.299555, 4.388369, 7.060613], [0.008607, 2.185791, 5.681051], [0.00381, 5.653423, 15.910587], [0.010691, 8.279118, 17.055263], [7.298545, 6.08056, 18.375918], [7.302811, 8.702736, 19.567115], [1.469448, 6.19528, 0.661964], [1.46829, 8.812267, 1.850994], [0.012729, 6.621583, 3.18065], [0.008425, 9.24645, 4.315466], [7.301818, 7.870451, 14.539785], [0.017839, 5.676082, 13.164634], [0.01427, 8.310208, 12.028983], [7.304196, 6.14078, 10.681048], [1.470887, 8.759446, 9.528804], [0.008445, 6.592936, 8.176216], [0.009401, 9.225802, 7.060888], [1.511268, 7.036734, 5.680777]]}, "relaxed_by_dft_angstrom": {"symbols": ["Au", "Au", "Au", "Au", "Au", "Au", "Au", "Au", "Au", "Au", "Au", "Au", "Au", "Au", "Au", "Au", "Au", "Au", "Au", "Au", "Au", "Au", "Au", "Au", "Au", "Au", "Au", "Au", "Au", "Au", "Au", "Mn", "Au", "Au", "Au", "Au", "Au", "Au", "Au", "Au", "Au", "Au", "Au", "Au", "Au", "Au", "Au", "Au", "Au", "Au", "Au", "Au", "Au", "Au", "Au", "Au", "Au", "Au", "Au", "Au", "Au", "Au", "Au", "Au", "Au", "Au", "Au", "Au", "Au", "Au", "Au", "Au", "Au", "Au", "Au", "Au", "Au", "Au", "Au", "Au", "Au", "Au", "Au", "Au", "Au", "Au", "Au", "Au", "Au", "Au", "Au", "Au", "Au", "Au", "Au", "Au"], "cell": [[8.748961, 0.0, 0.0], [0.0, 9.672341, 0.0], [-1.45816, 0.322411, 20.203903]], "positions": [[1.466846, 0.816494, 15.906712], [1.465943, 3.439208, 17.057109], [0.007067, 1.243411, 18.38282], [0.007161, 3.870327, 19.564387], [2.923825, 1.357519, 0.661849], [2.92697, 3.983315, 1.844901], [1.471351, 1.793137, 3.167428], [1.470647, 4.417923, 4.316474], [0.012159, 3.035881, 14.541992], [1.471213, 0.840572, 13.158013], [1.471907, 3.477296, 12.031832], [0.012382, 1.304829, 10.680118], [2.926944, 3.929845, 9.533186], [1.47028, 1.760898, 8.188272], [1.461282, 4.392761, 7.060273], [2.930094, 2.187517, 5.680125], [2.920647, 5.650123, 15.907067], [2.924886, 8.275995, 17.054626], [1.466867, 6.080238, 18.381772], [1.466958, 8.701853, 19.566697], [4.38525, 6.186473, 0.664629], [4.385556, 8.810245, 1.835625], [2.94658, 6.623929, 3.202065], [2.947052, 9.228849, 4.322959], [1.469321, 7.874449, 14.540691], [2.934608, 5.678091, 13.159142], [2.928756, 8.310432, 12.030948], [1.472301, 6.142707, 10.685523], [4.384216, 8.758924, 9.543747], [2.941552, 6.594413, 8.155121], [2.942576, 9.206818, 7.052171], [4.385106, 7.014206, 5.680435], [4.382212, 0.815764, 15.907022], [4.382093, 3.439899, 17.057406], [2.924112, 1.240817, 18.38105], [2.92483, 3.863018, 19.564533], [5.843982, 1.35659, 0.659889], [5.843747, 3.982885, 1.844982], [4.385603, 1.77752, 3.164614], [4.389596, 4.423362, 4.323068], [2.928418, 3.035335, 14.539408], [4.389589, 0.838823, 13.159202], [4.389115, 3.472613, 12.031993], [2.926424, 1.301879, 10.685422], [5.842879, 3.928647, 9.533886], [4.3836, 1.746987, 8.192422], [4.380039, 4.398265, 7.052369], [5.83945, 2.188058, 5.67976], [5.834776, 5.650324, 15.902887], [5.84154, 8.277748, 17.052925], [4.3823, 6.080025, 18.379947], [4.384679, 8.701553, 19.564399], [7.299466, 6.198894, 0.65846], [7.30097, 8.818042, 1.848339], [5.827743, 6.624464, 3.202814], [5.827241, 9.229626, 4.323704], [4.386273, 7.871268, 14.539541], [5.851352, 5.677645, 13.156763], [5.846014, 8.310558, 12.028137], [4.386456, 6.131043, 10.679276], [7.300826, 8.764105, 9.529495], [5.823354, 6.594134, 8.155936], [5.821683, 9.206719, 7.052926], [7.266051, 7.041437, 5.682576], [7.298872, 0.816847, 15.90653], [7.297732, 3.440846, 17.055568], [5.842261, 1.243292, 18.381607], [5.841959, 3.869337, 19.564467], [0.009471, 1.36233, 0.664453], [0.010376, 3.996712, 1.840797], [7.298767, 1.793394, 3.16789], [7.30768, 4.418458, 4.317499], [5.843808, 3.035019, 14.540403], [7.306732, 0.840013, 13.157752], [7.30649, 3.475963, 12.031698], [5.846715, 1.301157, 10.683506], [0.011161, 3.941231, 9.538859], [7.298281, 1.761262, 8.188558], [7.298584, 4.393625, 7.061268], [0.010156, 2.195274, 5.6803], [0.007611, 5.65116, 15.910574], [0.009188, 8.278983, 17.054406], [7.297173, 6.081972, 18.371278], [7.300209, 8.702937, 19.566715], [1.469309, 6.198412, 0.658218], [1.469581, 8.816847, 1.848751], [0.011608, 6.632073, 3.174174], [0.012585, 9.260694, 4.313373], [7.302604, 7.873566, 14.53982], [0.017473, 5.675887, 13.166467], [0.012892, 8.309091, 12.028268], [7.301725, 6.141071, 10.684879], [1.469354, 8.765427, 9.529638], [0.009186, 6.59978, 8.183075], [0.008017, 9.235978, 7.06132], [1.504007, 7.040244, 5.68006]]}}, {"cell": "clean Σ5(100) twist boundary", "k_mesh": [4, 4, 2], "energy_eV": -1316346.947718376, "stress_GPa": [[1.8846, -0.038, -0.0541], [-0.038, 1.7833, 0.018], [-0.0541, 0.018, 0.1908]], "total_site_moment_bohr_magnetons": 0.0, "start_made_by": "relaxation in the learned potential PET-OMat", "start_angstrom": {"symbols": ["Au", "Au", "Au", "Au", "Au", "Au", "Au", "Au", "Au", "Au", "Au", "Au", "Au", "Au", "Au", "Au", "Au", "Au", "Au", "Au", "Au", "Au", "Au", "Au", "Au", "Au", "Au", "Au", "Au", "Au", "Au", "Au", "Au", "Au", "Au", "Au", "Au", "Au", "Au", "Au", "Au", "Au", "Au", "Au", "Au", "Au", "Au", "Au", "Au", "Au", "Au", "Au", "Au", "Au", "Au", "Au", "Au", "Au", "Au", "Au", "Au", "Au", "Au", "Au", "Au", "Au", "Au", "Au", "Au", "Au", "Au", "Au", "Au", "Au", "Au", "Au", "Au", "Au", "Au", "Au", "Au", "Au", "Au", "Au", "Au", "Au", "Au", "Au", "Au", "Au", "Au", "Au", "Au", "Au", "Au", "Au", "Au", "Au", "Au", "Au"], "cell": [[8.748961, -2.91632, 0.0], [2.91632, 8.748961, 0.0], [1.749792, -0.583264, 21.268301]], "positions": [[10.52832, 2.248546, 17.20622], [4.685574, 2.324675, 16.860195], [4.673985, 5.31329, 17.206249], [7.675675, 2.337467, 17.205697], [10.43812, -0.601266, 17.205359], [11.928068, 3.802462, 19.191777], [6.127068, 3.735578, 19.197805], [9.05504, 0.870618, 19.289798], [3.24663, 0.924336, 19.188972], [3.276237, 3.7679, 19.193999], [0.018773, 0.001207, 0.010574], [10.527249, -0.582976, 21.277035], [10.520151, 2.338549, 21.267928], [2.93247, 2.913242, 0.02152], [2.925372, 5.834768, 0.012413], [1.524553, 1.449329, 2.097671], [10.176384, 1.483891, 2.09545], [10.205991, 4.327455, 2.100476], [4.397581, 4.381173, 1.99965], [7.325553, 1.516214, 2.091643], [2.9243, 3.003246, 4.083229], [3.014501, 5.853057, 4.08409], [5.776946, 2.914324, 4.083752], [8.778636, -0.061499, 4.0832], [8.767047, 2.927117, 4.429254], [2.695462, 1.97962, 14.71824], [10.855504, 3.252784, 14.71735], [4.333188, 4.31359, 14.71738], [6.668658, 2.67314, 14.717902], [9.053063, 0.868845, 15.063404], [4.685056, 2.32728, 12.633801], [4.145741, 6.396571, 12.731822], [9.364015, -1.114792, 12.734627], [8.74641, 2.862464, 12.725794], [11.046468, 1.177823, 12.729601], [9.642631, -3.206745, 10.644724], [9.058894, 0.871101, 10.633778], [2.635133, 2.047729, 10.646564], [10.817488, 3.204062, 10.642885], [4.393726, 4.380691, 10.655671], [8.767564, 2.924512, 8.655648], [2.406153, 4.073968, 8.559848], [4.706211, 2.389328, 8.563655], [4.088606, 6.366584, 8.554822], [9.30688, -1.14478, 8.557627], [10.757159, 3.272172, 6.571209], [4.399557, 4.382946, 6.226045], [6.783963, 2.578652, 6.571547], [9.119432, 0.938202, 6.572069], [2.597117, 1.999008, 6.572098], [4.695679, -0.667775, 17.20622], [10.518215, 5.240995, 16.860195], [7.590305, -0.519351, 17.206249], [1.843034, -0.578853, 17.205697], [7.521799, 5.231375, 17.205359], [6.095427, 0.886142, 19.191777], [9.043388, -2.097063, 19.197805], [6.138719, 6.703259, 19.289798], [9.079271, 3.840657, 19.188972], [9.108878, 6.684221, 19.193999], [5.851414, 2.917528, 0.010574], [7.610928, 5.249665, 21.277035], [4.68751, -0.577771, 21.267928], [8.765111, 5.829563, 0.02152], [5.841692, 0.002127, 0.012413], [7.357194, 4.36565, 2.097671], [4.343743, -1.432429, 2.09545], [4.37335, 1.411135, 2.100476], [7.313901, -1.451468, 1.99965], [4.409232, 7.348855, 2.091643], [8.756941, 5.919566, 4.083229], [5.930821, 0.020416, 4.08409], [11.609587, 5.830644, 4.083752], [5.862316, 5.771142, 4.0832], [2.934406, 0.010796, 4.429254], [8.528103, 4.89594, 14.71824], [5.022863, 0.336463, 14.71735], [7.249509, -1.519051, 14.71738], [9.584978, -3.159501, 14.717902], [6.136743, 6.701486, 15.063404], [10.517697, 5.2436, 12.633801], [7.062061, 0.56393, 12.731822], [6.447695, 4.717849, 12.734627], [2.913769, -0.053857, 12.725794], [5.213827, -1.738497, 12.729601], [6.72631, 2.625896, 10.644724], [6.142574, 6.703742, 10.633778], [8.467774, 4.96405, 10.646564], [4.984847, 0.287742, 10.642885], [7.310047, -1.45195, 10.655671], [2.934923, 0.008191, 8.655648], [5.322473, -1.758673, 8.559848], [10.538852, 5.305648, 8.563655], [7.004926, 0.533943, 8.554822], [6.39056, 4.687861, 8.557627], [4.924518, 0.355851, 6.571209], [7.315878, -1.449695, 6.226045], [3.867642, 8.411293, 6.571547], [6.203112, 6.770843, 6.572069], [8.429758, 4.915328, 6.572098]]}, "relaxed_by_dft_angstrom": {"symbols": ["Au", "Au", "Au", "Au", "Au", "Au", "Au", "Au", "Au", "Au", "Au", "Au", "Au", "Au", "Au", "Au", "Au", "Au", "Au", "Au", "Au", "Au", "Au", "Au", "Au", "Au", "Au", "Au", "Au", "Au", "Au", "Au", "Au", "Au", "Au", "Au", "Au", "Au", "Au", "Au", "Au", "Au", "Au", "Au", "Au", "Au", "Au", "Au", "Au", "Au", "Au", "Au", "Au", "Au", "Au", "Au", "Au", "Au", "Au", "Au", "Au", "Au", "Au", "Au", "Au", "Au", "Au", "Au", "Au", "Au", "Au", "Au", "Au", "Au", "Au", "Au", "Au", "Au", "Au", "Au", "Au", "Au", "Au", "Au", "Au", "Au", "Au", "Au", "Au", "Au", "Au", "Au", "Au", "Au", "Au", "Au", "Au", "Au", "Au", "Au"], "cell": [[8.748961, -2.91632, 0.0], [2.91632, 8.748961, 0.0], [1.749792, -0.583264, 21.268301]], "positions": [[10.526207, 2.264002, 17.208182], [4.684093, 2.327112, 16.847706], [4.674184, 5.304876, 17.207951], [7.659124, 2.337966, 17.210229], [10.451172, -0.59909, 17.207412], [11.932421, 3.810074, 19.191038], [6.125629, 3.748337, 19.205041], [9.05925, 0.8701, 19.289341], [3.245659, 0.915497, 19.188831], [3.271506, 3.769402, 19.191925], [0.018774, 0.001207, 0.010574], [10.532606, -0.584734, 21.27878], [10.524332, 2.340078, 21.271041], [2.928289, 2.911713, 0.018408], [2.920015, 5.836526, 0.010669], [1.5202, 1.441717, 2.098411], [10.181115, 1.48239, 2.097524], [10.206961, 4.336295, 2.100617], [4.393371, 4.381691, 2.000107], [7.326992, 1.503454, 2.084407], [2.926414, 2.98779, 4.081267], [3.001449, 5.850881, 4.082037], [5.793497, 2.913825, 4.07922], [8.778437, -0.053084, 4.081498], [8.768527, 2.92468, 4.441743], [2.686326, 1.989192, 14.716188], [10.850295, 3.246172, 14.715649], [4.344153, 4.324686, 14.715418], [6.682198, 2.663608, 14.71337], [9.05571, 0.869907, 15.075893], [4.681378, 2.329391, 12.634258], [4.146825, 6.405272, 12.732562], [9.359488, -1.122446, 12.734768], [8.755216, 2.871808, 12.718558], [11.051153, 1.176186, 12.731675], [9.642631, -3.206745, 10.644724], [9.061322, 0.867369, 10.63689], [2.629792, 2.049537, 10.64482], [10.822828, 3.202255, 10.644629], [4.391299, 4.384423, 10.652558], [8.771243, 2.922401, 8.655191], [2.401467, 4.075605, 8.557774], [4.697404, 2.379983, 8.570891], [4.093133, 6.374237, 8.554681], [9.305796, -1.153481, 8.556887], [10.766295, 3.262599, 6.573261], [4.396911, 4.381885, 6.213555], [6.770423, 2.588183, 6.576078], [9.108468, 0.927105, 6.574031], [2.602325, 2.005619, 6.5738], [4.693566, -0.652319, 17.208182], [10.516734, 5.243432, 16.847706], [7.590505, -0.527765, 17.207951], [1.826484, -0.578354, 17.210229], [7.534852, 5.233551, 17.207412], [6.09978, 0.893754, 19.191038], [9.041949, -2.084303, 19.205041], [6.142929, 6.702741, 19.289341], [9.0783, 3.831817, 19.188831], [9.104147, 6.685722, 19.191925], [5.851414, 2.917528, 0.010574], [7.616285, 5.247906, 21.27878], [4.691691, -0.576242, 21.271041], [8.760929, 5.828033, 0.018408], [5.836336, 0.003885, 0.010669], [7.352841, 4.358038, 2.098411], [4.348474, -1.433931, 2.097524], [4.374321, 1.419974, 2.100617], [7.309692, -1.450949, 2.000107], [4.410671, 7.336095, 2.084407], [8.759055, 5.90411, 4.081267], [5.917769, 0.018241, 4.082037], [11.626137, 5.830146, 4.07922], [5.862116, 5.779556, 4.081498], [2.935887, 0.008359, 4.441743], [8.518966, 4.905513, 14.716188], [5.017655, 0.329852, 14.715649], [7.260473, -1.507954, 14.715418], [9.598518, -3.169032, 14.71337], [6.139389, 6.702547, 15.075893], [10.514018, 5.245711, 12.634258], [7.063145, 0.572632, 12.732562], [6.443167, 4.710195, 12.734768], [2.922576, -0.044512, 12.718558], [5.218513, -1.740134, 12.731675], [6.72631, 2.625896, 10.644724], [6.145001, 6.700009, 10.63689], [8.462433, 4.965857, 10.64482], [4.990188, 0.285934, 10.644629], [7.307619, -1.448218, 10.652558], [2.938603, 0.00608, 8.655191], [5.317788, -1.757035, 8.557774], [10.530045, 5.296304, 8.570891], [7.009453, 0.541597, 8.554681], [6.389475, 4.67916, 8.556887], [4.933654, 0.346279, 6.573261], [7.313232, -1.450756, 6.213555], [3.854103, 8.420824, 6.576078], [6.192147, 6.759746, 6.574031], [8.434966, 4.92194, 6.5738]]}}, {"cell": "Σ5(100) twist boundary with one Mn", "site": "in place of one Au, 0.1 Å from site 3, 12 neighbours at 2.81–3.09 Å and the next at 4.06, +4.4 µB", "energy_from_the_grain_eV": -0.074, "dft_version": "0.2.0", "k_mesh": [4, 4, 2], "energy_eV": -1307088.3630640828, "stress_GPa": [[1.9999, -0.029, -0.0273], [-0.029, 1.9242, -0.0192], [-0.0273, -0.0192, 0.3885]], "total_site_moment_bohr_magnetons": 4.48, "start_made_by": "relaxation in the learned potential PET-OMat", "start_angstrom": {"symbols": ["Au", "Au", "Au", "Au", "Au", "Au", "Au", "Au", "Au", "Au", "Au", "Au", "Au", "Au", "Au", "Au", "Au", "Au", "Au", "Au", "Au", "Au", "Au", "Au", "Au", "Au", "Au", "Au", "Au", "Au", "Au", "Au", "Au", "Au", "Au", "Au", "Au", "Au", "Au", "Au", "Au", "Au", "Au", "Au", "Au", "Au", "Au", "Au", "Au", "Au", "Au", "Au", "Au", "Au", "Au", "Au", "Au", "Au", "Au", "Au", "Au", "Au", "Au", "Au", "Au", "Au", "Au", "Au", "Au", "Mn", "Au", "Au", "Au", "Au", "Au", "Au", "Au", "Au", "Au", "Au", "Au", "Au", "Au", "Au", "Au", "Au", "Au", "Au", "Au", "Au", "Au", "Au", "Au", "Au", "Au", "Au", "Au", "Au", "Au", "Au"], "cell": [[8.748961, -2.91632, 0.0], [2.91632, 8.748961, 0.0], [1.749792, -0.583264, 21.268301]], "positions": [[10.54661, 2.249551, 17.212206], [4.684152, 2.327646, 16.855689], [4.687898, 5.291323, 17.227466], [7.673698, 2.341306, 17.214735], [10.44927, -0.616324, 17.218351], [11.939739, 3.79966, 19.210695], [6.137888, 3.736802, 19.218048], [9.069362, 0.864293, 19.298999], [3.25149, 0.902068, 19.203635], [3.279628, 3.756696, 19.20635], [0.048688, -0.030937, 0.058799], [10.549992, -0.603587, 21.289579], [10.535479, 2.331053, 21.279365], [2.937102, 2.892597, 0.030407], [2.950491, 5.836251, 0.036708], [1.555952, 1.354658, 2.111512], [10.176751, 1.452034, 2.099607], [10.242169, 4.322008, 2.089037], [4.398102, 4.389903, 2.008866], [7.343176, 1.490183, 2.096816], [2.940881, 2.958709, 4.06796], [3.001055, 5.830559, 4.052047], [5.79655, 2.90993, 4.084621], [8.808823, -0.094743, 4.091898], [8.75831, 2.930453, 4.440597], [2.684894, 2.008751, 14.721753], [10.839629, 3.264178, 14.725748], [4.338815, 4.343345, 14.723676], [6.677945, 2.677287, 14.723566], [9.055385, 0.876567, 15.085242], [4.677645, 2.345971, 12.64004], [4.139339, 6.424907, 12.740646], [9.355023, -1.105015, 12.740251], [8.748195, 2.889528, 12.72043], [11.046262, 1.196825, 12.737995], [9.635801, -3.18259, 10.647257], [9.056512, 0.88882, 10.64006], [2.623587, 2.073669, 10.64628], [10.816374, 3.224956, 10.646363], [4.382612, 4.405218, 10.654316], [8.768455, 2.942494, 8.651972], [2.393837, 4.104134, 8.549343], [4.683832, 2.400195, 8.572075], [4.079647, 6.399144, 8.551931], [9.296309, -1.122111, 8.559601], [10.761926, 3.29422, 6.553382], [4.385309, 4.394272, 6.20619], [6.757244, 2.614169, 6.586818], [9.094894, 0.956314, 6.564576], [2.584862, 2.025477, 6.570221], [4.694314, -0.650296, 17.218768], [10.514344, 5.246845, 16.858012], [7.591314, -0.523751, 17.216568], [1.818788, -0.591752, 17.225865], [7.547081, 5.233168, 17.221239], [6.107989, 0.886781, 19.202395], [9.052294, -2.092975, 19.224609], [6.151089, 6.695634, 19.293423], [9.090664, 3.824301, 19.19837], [9.114393, 6.681428, 19.202295], [5.862701, 2.912999, 0.017959], [7.618048, 5.250205, 21.311465], [4.686903, -0.613918, 21.301292], [8.767164, 5.823183, 0.033823], [5.847604, -0.01256, 0.016793], [7.370902, 4.342354, 2.114454], [4.309002, -1.437282, 2.121915], [4.412958, 1.412353, 2.092151], [7.322816, -1.448954, 2.008196], [4.41444, 7.279001, 2.085383], [8.792383, 5.894024, 4.07078], [5.935531, 0.003669, 4.091417], [11.676484, 5.770101, 4.037396], [5.847285, 5.799617, 4.064125], [2.917293, -0.022624, 4.411968], [8.509601, 4.922307, 14.717745], [5.011722, 0.340295, 14.724467], [7.255236, -1.494789, 14.721291], [9.597082, -3.150613, 14.726853], [6.134531, 6.711369, 15.089482], [10.510174, 5.263567, 12.639786], [7.057345, 0.590998, 12.737505], [6.435519, 4.727376, 12.737948], [2.917242, -0.026537, 12.724279], [5.21368, -1.722796, 12.733644], [6.719401, 2.649498, 10.644846], [6.133844, 6.722012, 10.640628], [8.45584, 4.987613, 10.642897], [4.982139, 0.305444, 10.646628], [7.299719, -1.427119, 10.653107], [2.929307, 0.028144, 8.653552], [5.304678, -1.731327, 8.553481], [10.5178, 5.319483, 8.57], [6.998225, 0.566116, 8.557151], [6.378588, 4.70576, 8.559329], [4.916319, 0.370683, 6.563626], [7.308169, -1.442954, 6.21478], [3.834584, 8.45807, 6.579906], [6.171084, 6.778334, 6.569872], [8.417122, 4.946494, 6.571133]]}, "relaxed_by_dft_angstrom": {"symbols": ["Au", "Au", "Au", "Au", "Au", "Au", "Au", "Au", "Au", "Au", "Au", "Au", "Au", "Au", "Au", "Au", "Au", "Au", "Au", "Au", "Au", "Au", "Au", "Au", "Au", "Au", "Au", "Au", "Au", "Au", "Au", "Au", "Au", "Au", "Au", "Au", "Au", "Au", "Au", "Au", "Au", "Au", "Au", "Au", "Au", "Au", "Au", "Au", "Au", "Au", "Au", "Au", "Au", "Au", "Au", "Au", "Au", "Au", "Au", "Au", "Au", "Au", "Au", "Au", "Au", "Au", "Au", "Au", "Au", "Mn", "Au", "Au", "Au", "Au", "Au", "Au", "Au", "Au", "Au", "Au", "Au", "Au", "Au", "Au", "Au", "Au", "Au", "Au", "Au", "Au", "Au", "Au", "Au", "Au", "Au", "Au", "Au", "Au", "Au", "Au"], "cell": [[8.748961, -2.91632, 0.0], [2.91632, 8.748961, 0.0], [1.749792, -0.583264, 21.268301]], "positions": [[10.54661, 2.249551, 17.212206], [4.684152, 2.327646, 16.855689], [4.687898, 5.291323, 17.227466], [7.673698, 2.341306, 17.214735], [10.44927, -0.616324, 17.218351], [11.939739, 3.79966, 19.210695], [6.137888, 3.736802, 19.218048], [9.069362, 0.864293, 19.298999], [3.25149, 0.902068, 19.203635], [3.279628, 3.756696, 19.20635], [0.048688, -0.030937, 0.058799], [10.549992, -0.603587, 21.289579], [10.535479, 2.331053, 21.279365], [2.937102, 2.892597, 0.030407], [2.950491, 5.836251, 0.036708], [1.555952, 1.354658, 2.111512], [10.176751, 1.452034, 2.099607], [10.242169, 4.322008, 2.089037], [4.398102, 4.389903, 2.008866], [7.343176, 1.490183, 2.096816], [2.940881, 2.958709, 4.06796], [3.001055, 5.830559, 4.052047], [5.79655, 2.90993, 4.084621], [8.808823, -0.094743, 4.091898], [8.75831, 2.930453, 4.440597], [2.684894, 2.008751, 14.721753], [10.839629, 3.264178, 14.725748], [4.338815, 4.343345, 14.723676], [6.677945, 2.677287, 14.723566], [9.055385, 0.876567, 15.085242], [4.677645, 2.345971, 12.64004], [4.139339, 6.424907, 12.740646], [9.355023, -1.105015, 12.740251], [8.748195, 2.889528, 12.72043], [11.046262, 1.196825, 12.737995], [9.635801, -3.18259, 10.647257], [9.056512, 0.88882, 10.64006], [2.623587, 2.073669, 10.64628], [10.816374, 3.224956, 10.646363], [4.382612, 4.405218, 10.654316], [8.768455, 2.942494, 8.651972], [2.393837, 4.104134, 8.549343], [4.683832, 2.400195, 8.572075], [4.079647, 6.399144, 8.551931], [9.296309, -1.122111, 8.559601], [10.761926, 3.29422, 6.553382], [4.385309, 4.394272, 6.20619], [6.757244, 2.614169, 6.586818], [9.094894, 0.956314, 6.564576], [2.584862, 2.025477, 6.570221], [4.694314, -0.650296, 17.218768], [10.514344, 5.246845, 16.858012], [7.591314, -0.523751, 17.216568], [1.818788, -0.591752, 17.225865], [7.547081, 5.233168, 17.221239], [6.107989, 0.886781, 19.202395], [9.052294, -2.092975, 19.224609], [6.151089, 6.695634, 19.293423], [9.090664, 3.824301, 19.19837], [9.114393, 6.681428, 19.202295], [5.862701, 2.912999, 0.017959], [7.618048, 5.250205, 21.311465], [4.686903, -0.613918, 21.301292], [8.767164, 5.823183, 0.033823], [5.847604, -0.01256, 0.016793], [7.370902, 4.342354, 2.114454], [4.309002, -1.437282, 2.121915], [4.412958, 1.412353, 2.092151], [7.322816, -1.448954, 2.008196], [4.41444, 7.279001, 2.085383], [8.792383, 5.894024, 4.07078], [5.935531, 0.003669, 4.091417], [11.676484, 5.770101, 4.037396], [5.847285, 5.799617, 4.064125], [2.917293, -0.022624, 4.411968], [8.509601, 4.922307, 14.717745], [5.011722, 0.340295, 14.724467], [7.255236, -1.494789, 14.721291], [9.597082, -3.150613, 14.726853], [6.134531, 6.711369, 15.089482], [10.510174, 5.263567, 12.639786], [7.057345, 0.590998, 12.737505], [6.435519, 4.727376, 12.737948], [2.917242, -0.026537, 12.724279], [5.21368, -1.722796, 12.733644], [6.719401, 2.649498, 10.644846], [6.133844, 6.722012, 10.640628], [8.45584, 4.987613, 10.642897], [4.982139, 0.305444, 10.646628], [7.299719, -1.427119, 10.653107], [2.929307, 0.028144, 8.653552], [5.304678, -1.731327, 8.553481], [10.5178, 5.319483, 8.57], [6.998225, 0.566116, 8.557151], [6.378588, 4.70576, 8.559329], [4.916319, 0.370683, 6.563626], [7.308169, -1.442954, 6.21478], [3.834584, 8.45807, 6.579906], [6.171084, 6.778334, 6.569872], [8.417122, 4.946494, 6.571133]]}}, {"cell": "Σ5(100) twist boundary with one Mn", "site": "in place of one Au, 0.0 Å from site 5, 12 neighbours at 2.83–2.92 Å and the next at 4.10, +4.4 µB", "energy_from_the_grain_eV": -0.005, "dft_version": "0.2.0", "k_mesh": [4, 4, 2], "energy_eV": -1307088.2940706324, "stress_GPa": [[2.0035, -0.0349, -0.0742], [-0.0349, 1.9094, 0.0119], [-0.0742, 0.0119, 0.3806]], "total_site_moment_bohr_magnetons": 4.52, "start_made_by": "relaxation in the learned potential PET-OMat", "start_angstrom": {"symbols": ["Au", "Au", "Au", "Au", "Au", "Au", "Au", "Au", "Au", "Au", "Au", "Au", "Au", "Au", "Au", "Au", "Au", "Au", "Au", "Au", "Au", "Au", "Au", "Au", "Au", "Au", "Au", "Au", "Au", "Au", "Au", "Au", "Au", "Au", "Au", "Au", "Au", "Au", "Au", "Au", "Au", "Au", "Au", "Au", "Au", "Au", "Au", "Au", "Au", "Au", "Au", "Au", "Au", "Au", "Au", "Au", "Au", "Au", "Au", "Au", "Au", "Au", "Au", "Au", "Au", "Au", "Au", "Au", "Au", "Au", "Au", "Au", "Au", "Au", "Au", "Au", "Au", "Au", "Au", "Au", "Mn", "Au", "Au", "Au", "Au", "Au", "Au", "Au", "Au", "Au", "Au", "Au", "Au", "Au", "Au", "Au", "Au", "Au", "Au", "Au"], "cell": [[8.748961, -2.91632, 0.0], [2.91632, 8.748961, 0.0], [1.749792, -0.583264, 21.268301]], "positions": [[10.541361, 2.265231, 17.199514], [4.684327, 2.328837, 16.837093], [4.690823, 5.299883, 17.21106], [7.664863, 2.326892, 17.208647], [10.458764, -0.596123, 17.209833], [11.941968, 3.805243, 19.189223], [6.136909, 3.740712, 19.206278], [9.067228, 0.868705, 19.291816], [3.252329, 0.912258, 19.187848], [3.282149, 3.766994, 19.191738], [0.023333, -0.002843, 0.015156], [10.538332, -0.587514, 21.278876], [10.53124, 2.338063, 21.275463], [2.934092, 2.906778, 0.021866], [2.928109, 5.830901, 0.012331], [1.520156, 1.438017, 2.102825], [10.182865, 1.478299, 2.101277], [10.210812, 4.33361, 2.104486], [4.397415, 4.376706, 2.00712], [7.329174, 1.498496, 2.089246], [2.923824, 2.981417, 4.086038], [2.99806, 5.846966, 4.088317], [5.791528, 2.903143, 4.088189], [8.777388, -0.052198, 4.092468], [8.767591, 2.926357, 4.45469], [2.673462, 2.006251, 14.708797], [10.831985, 3.268657, 14.688904], [4.338044, 4.347003, 14.710697], [6.684993, 2.673622, 14.713575], [9.054696, 0.875703, 15.077391], [4.679434, 2.341572, 12.634588], [4.11169, 6.447877, 12.729127], [9.32817, -1.139503, 12.731447], [8.773973, 2.911305, 12.712862], [11.045113, 1.170218, 12.730795], [9.60951, -3.196389, 10.688366], [9.056808, 0.878146, 10.642841], [2.623334, 2.058237, 10.648384], [10.813556, 3.249616, 10.689946], [4.381275, 4.402712, 10.657156], [8.77681, 2.936211, 8.672846], [2.399892, 4.087572, 8.565414], [4.695654, 2.390528, 8.579436], [4.088707, 6.390555, 8.574733], [9.305739, -1.143425, 8.573679], [10.768995, 3.26468, 6.584595], [4.386841, 4.383434, 6.219601], [6.770049, 2.613066, 6.590052], [9.10214, 0.93413, 6.586189], [2.600295, 2.007704, 6.582671], [4.69849, -0.655853, 17.206182], [10.517154, 5.243449, 16.848404], [7.597274, -0.537858, 17.207172], [1.828371, -0.578268, 17.204471], [7.546142, 5.225247, 17.205283], [6.105153, 0.886453, 19.190976], [9.050607, -2.088674, 19.204336], [6.151124, 6.70006, 19.293456], [9.087938, 3.824161, 19.185333], [9.110198, 6.679682, 19.19113], [5.857286, 2.911792, 0.012214], [7.624442, 5.240576, 21.283294], [4.695879, -0.581334, 21.274364], [8.766366, 5.822843, 0.01919], [5.840771, -0.002725, 0.012716], [7.355098, 4.351591, 2.107996], [4.3486, -1.441839, 2.102711], [4.375995, 1.414957, 2.103576], [7.312748, -1.454382, 2.005286], [4.413472, 7.330521, 2.092356], [8.760762, 5.897004, 4.089031], [5.914861, 0.008695, 4.084594], [11.627164, 5.828903, 4.087549], [5.862231, 5.772107, 4.09609], [2.936224, 0.003437, 4.449279], [8.519862, 4.927935, 14.687025], [5.006431, 0.333294, 14.712368], [7.260516, -1.505237, 14.691005], [9.58302, -3.163766, 14.692005], [6.136278, 6.70896, 15.078424], [10.505825, 5.259041, 12.668714], [7.060011, 0.604351, 12.735467], [6.417448, 4.722828, 12.735287], [2.936835, -0.03257, 12.719896], [5.242218, -1.752077, 12.725029], [6.727139, 2.641857, 10.646715], [6.143024, 6.710961, 10.644761], [8.496284, 4.980744, 10.688582], [4.991576, 0.293937, 10.647204], [7.308805, -1.466833, 10.693236], [2.936713, 0.014499, 8.664373], [5.316505, -1.747269, 8.576683], [10.53285, 5.31083, 8.570296], [7.009428, 0.550609, 8.561859], [6.388068, 4.693053, 8.570448], [4.941286, 0.358864, 6.578515], [7.312001, -1.444537, 6.22412], [3.855612, 8.42706, 6.586734], [6.193325, 6.767055, 6.585874], [8.439109, 4.933337, 6.591256]]}, "relaxed_by_dft_angstrom": {"symbols": ["Au", "Au", "Au", "Au", "Au", "Au", "Au", "Au", "Au", "Au", "Au", "Au", "Au", "Au", "Au", "Au", "Au", "Au", "Au", "Au", "Au", "Au", "Au", "Au", "Au", "Au", "Au", "Au", "Au", "Au", "Au", "Au", "Au", "Au", "Au", "Au", "Au", "Au", "Au", "Au", "Au", "Au", "Au", "Au", "Au", "Au", "Au", "Au", "Au", "Au", "Au", "Au", "Au", "Au", "Au", "Au", "Au", "Au", "Au", "Au", "Au", "Au", "Au", "Au", "Au", "Au", "Au", "Au", "Au", "Au", "Au", "Au", "Au", "Au", "Au", "Au", "Au", "Au", "Au", "Au", "Mn", "Au", "Au", "Au", "Au", "Au", "Au", "Au", "Au", "Au", "Au", "Au", "Au", "Au", "Au", "Au", "Au", "Au", "Au", "Au"], "cell": [[8.748961, -2.91632, 0.0], [2.91632, 8.748961, 0.0], [1.749792, -0.583264, 21.268301]], "positions": [[10.541361, 2.265231, 17.199514], [4.684327, 2.328837, 16.837093], [4.690823, 5.299883, 17.21106], [7.664863, 2.326892, 17.208647], [10.458764, -0.596123, 17.209833], [11.941968, 3.805243, 19.189223], [6.136909, 3.740712, 19.206278], [9.067228, 0.868705, 19.291816], [3.252329, 0.912258, 19.187848], [3.282149, 3.766994, 19.191738], [0.023333, -0.002843, 0.015156], [10.538332, -0.587514, 21.278876], [10.53124, 2.338063, 21.275463], [2.934092, 2.906778, 0.021866], [2.928109, 5.830901, 0.012331], [1.520156, 1.438017, 2.102825], [10.182865, 1.478299, 2.101277], [10.210812, 4.33361, 2.104486], [4.397415, 4.376706, 2.00712], [7.329174, 1.498496, 2.089246], [2.923824, 2.981417, 4.086038], [2.99806, 5.846966, 4.088317], [5.791528, 2.903143, 4.088189], [8.777388, -0.052198, 4.092468], [8.767591, 2.926357, 4.45469], [2.673462, 2.006251, 14.708797], [10.831985, 3.268657, 14.688904], [4.338044, 4.347003, 14.710697], [6.684993, 2.673622, 14.713575], [9.054696, 0.875703, 15.077391], [4.679434, 2.341572, 12.634588], [4.11169, 6.447877, 12.729127], [9.32817, -1.139503, 12.731447], [8.773973, 2.911305, 12.712862], [11.045113, 1.170218, 12.730795], [9.60951, -3.196389, 10.688366], [9.056808, 0.878146, 10.642841], [2.623334, 2.058237, 10.648384], [10.813556, 3.249616, 10.689946], [4.381275, 4.402712, 10.657156], [8.77681, 2.936211, 8.672846], [2.399892, 4.087572, 8.565414], [4.695654, 2.390528, 8.579436], [4.088707, 6.390555, 8.574733], [9.305739, -1.143425, 8.573679], [10.768995, 3.26468, 6.584595], [4.386841, 4.383434, 6.219601], [6.770049, 2.613066, 6.590052], [9.10214, 0.93413, 6.586189], [2.600295, 2.007704, 6.582671], [4.69849, -0.655853, 17.206182], [10.517154, 5.243449, 16.848404], [7.597274, -0.537858, 17.207172], [1.828371, -0.578268, 17.204471], [7.546142, 5.225247, 17.205283], [6.105153, 0.886453, 19.190976], [9.050607, -2.088674, 19.204336], [6.151124, 6.70006, 19.293456], [9.087938, 3.824161, 19.185333], [9.110198, 6.679682, 19.19113], [5.857286, 2.911792, 0.012214], [7.624442, 5.240576, 21.283294], [4.695879, -0.581334, 21.274364], [8.766366, 5.822843, 0.01919], [5.840771, -0.002725, 0.012716], [7.355098, 4.351591, 2.107996], [4.3486, -1.441839, 2.102711], [4.375995, 1.414957, 2.103576], [7.312748, -1.454382, 2.005286], [4.413472, 7.330521, 2.092356], [8.760762, 5.897004, 4.089031], [5.914861, 0.008695, 4.084594], [11.627164, 5.828903, 4.087549], [5.862231, 5.772107, 4.09609], [2.936224, 0.003437, 4.449279], [8.519862, 4.927935, 14.687025], [5.006431, 0.333294, 14.712368], [7.260516, -1.505237, 14.691005], [9.58302, -3.163766, 14.692005], [6.136278, 6.70896, 15.078424], [10.505825, 5.259041, 12.668714], [7.060011, 0.604351, 12.735467], [6.417448, 4.722828, 12.735287], [2.936835, -0.03257, 12.719896], [5.242218, -1.752077, 12.725029], [6.727139, 2.641857, 10.646715], [6.143024, 6.710961, 10.644761], [8.496284, 4.980744, 10.688582], [4.991576, 0.293937, 10.647204], [7.308805, -1.466833, 10.693236], [2.936713, 0.014499, 8.664373], [5.316505, -1.747269, 8.576683], [10.53285, 5.31083, 8.570296], [7.009428, 0.550609, 8.561859], [6.388068, 4.693053, 8.570448], [4.941286, 0.358864, 6.578515], [7.312001, -1.444537, 6.22412], [3.855612, 8.42706, 6.586734], [6.193325, 6.767055, 6.585874], [8.439109, 4.933337, 6.591256]]}}, {"cell": "Σ5(100) twist boundary with one Mn", "site": "in place of one Au, 0.0 Å from site 1, with like sites only 2.70 Å apart, 10 neighbours at 2.63–2.94 Å and the next at 3.70, +4.3 µB", "energy_from_the_grain_eV": 0.058, "dft_version": "0.2.0", "k_mesh": [4, 4, 2], "energy_eV": -1307088.2302915477, "stress_GPa": [[1.9657, -0.0383, 0.0232], [-0.0383, 1.9058, -0.0003], [0.0232, -0.0003, 0.4248]], "total_site_moment_bohr_magnetons": 4.43, "start_made_by": "relaxation in the learned potential PET-OMat", "start_angstrom": {"symbols": ["Au", "Au", "Au", "Au", "Au", "Au", "Au", "Au", "Au", "Au", "Au", "Au", "Au", "Au", "Au", "Au", "Au", "Au", "Au", "Au", "Au", "Au", "Au", "Au", "Au", "Au", "Au", "Au", "Au", "Au", "Au", "Au", "Au", "Au", "Au", "Au", "Au", "Au", "Au", "Au", "Au", "Au", "Au", "Au", "Au", "Au", "Au", "Mn", "Au", "Au", "Au", "Au", "Au", "Au", "Au", "Au", "Au", "Au", "Au", "Au", "Au", "Au", "Au", "Au", "Au", "Au", "Au", "Au", "Au", "Au", "Au", "Au", "Au", "Au", "Au", "Au", "Au", "Au", "Au", "Au", "Au", "Au", "Au", "Au", "Au", "Au", "Au", "Au", "Au", "Au", "Au", "Au", "Au", "Au", "Au", "Au", "Au", "Au", "Au", "Au"], "cell": [[8.748961, -2.91632, 0.0], [2.91632, 8.748961, 0.0], [1.749792, -0.583264, 21.268301]], "positions": [[10.550703, 2.252514, 17.209242], [4.68738, 2.327218, 16.847819], [4.698997, 5.292758, 17.216005], [7.671996, 2.326001, 17.208036], [10.473228, -0.610292, 17.224722], [11.958054, 3.79758, 19.198496], [6.158872, 3.729851, 19.213886], [9.087695, 0.86181, 19.299918], [3.282148, 0.897689, 19.19363], [3.301711, 3.756002, 19.200572], [0.066272, -0.018811, 0.021725], [10.581254, -0.600655, 21.288828], [10.565723, 2.318535, 21.286928], [2.978377, 2.89167, 0.028997], [2.966285, 5.814992, 0.012763], [1.580706, 1.416544, 2.099573], [10.243081, 1.460564, 2.114013], [10.265778, 4.302551, 2.097459], [4.453855, 4.359233, 2.023792], [7.391526, 1.475853, 2.114013], [3.020067, 2.954769, 4.073195], [3.051744, 5.824777, 4.113629], [5.861786, 2.841985, 4.185692], [8.885909, -0.089258, 4.11508], [8.730052, 2.911423, 4.483006], [2.660713, 2.019185, 14.711665], [10.821739, 3.261872, 14.717348], [4.322944, 4.346346, 14.714596], [6.667069, 2.68157, 14.716836], [9.045335, 0.875524, 15.081375], [4.650098, 2.354971, 12.630418], [4.121143, 6.432201, 12.735854], [9.318008, -1.099231, 12.740396], [8.724339, 2.895777, 12.706412], [11.020661, 1.201582, 12.727616], [9.603154, -3.17753, 10.640441], [9.015855, 0.899056, 10.629094], [2.583462, 2.080651, 10.64501], [10.780247, 3.229586, 10.644202], [4.351168, 4.410086, 10.643382], [8.704887, 2.960413, 8.635369], [2.346136, 4.102033, 8.545105], [4.657572, 2.416777, 8.529023], [4.031554, 6.396904, 8.563951], [9.251829, -1.111864, 8.56785], [10.714488, 3.300461, 6.558571], [4.401301, 4.341557, 6.246239], [6.744617, 2.649714, 6.647036], [8.993868, 0.990635, 6.585591], [2.510157, 2.02487, 6.554201], [4.722124, -0.663413, 17.205443], [10.516132, 5.240462, 16.850937], [7.621989, -0.544439, 17.219612], [1.841594, -0.588222, 17.211362], [7.55504, 5.223445, 17.215808], [6.133388, 0.875605, 19.200442], [9.076542, -2.099374, 19.223275], [6.17321, 6.690673, 19.293134], [9.106115, 3.813637, 19.195241], [9.134543, 6.670917, 19.200261], [5.896312, 2.896972, 0.030039], [7.659964, 5.227621, 21.292091], [4.737229, -0.601862, 21.280328], [8.799977, 5.808098, 0.031244], [5.883508, -0.018938, 0.026987], [7.397249, 4.325937, 2.116291], [4.395831, -1.461898, 2.124115], [4.445121, 1.392599, 2.10865], [7.366624, -1.465776, 2.009511], [4.472749, 7.293006, 2.103817], [8.840816, 5.871058, 4.075682], [5.988684, -0.016361, 4.09712], [11.681843, 5.800464, 4.066144], [5.93808, 5.708745, 4.125], [2.949444, -0.020154, 4.440204], [8.495767, 4.924405, 14.704854], [4.983445, 0.352792, 14.714384], [7.223263, -1.485799, 14.720528], [9.57647, -3.146387, 14.726534], [6.131072, 6.710747, 15.078671], [10.489563, 5.266901, 12.636871], [7.027134, 0.598268, 12.725742], [6.412669, 4.733331, 12.725652], [2.887546, -0.01484, 12.716908], [5.185784, -1.711805, 12.725952], [6.681838, 2.659042, 10.640171], [6.10409, 6.734529, 10.62968], [8.421743, 5.004639, 10.635692], [4.949799, 0.320851, 10.632934], [7.263377, -1.418405, 10.648577], [2.907463, 0.046787, 8.647996], [5.271573, -1.709631, 8.534118], [10.461002, 5.328953, 8.568305], [6.940328, 0.604311, 8.518366], [6.344572, 4.700178, 8.531448], [4.91582, 0.433314, 6.526012], [7.310024, -1.440565, 6.221355], [3.796412, 8.445221, 6.605948], [6.120378, 6.810575, 6.582613], [8.329518, 4.937137, 6.547693]]}, "relaxed_by_dft_angstrom": {"symbols": ["Au", "Au", "Au", "Au", "Au", "Au", "Au", "Au", "Au", "Au", "Au", "Au", "Au", "Au", "Au", "Au", "Au", "Au", "Au", "Au", "Au", "Au", "Au", "Au", "Au", "Au", "Au", "Au", "Au", "Au", "Au", "Au", "Au", "Au", "Au", "Au", "Au", "Au", "Au", "Au", "Au", "Au", "Au", "Au", "Au", "Au", "Au", "Mn", "Au", "Au", "Au", "Au", "Au", "Au", "Au", "Au", "Au", "Au", "Au", "Au", "Au", "Au", "Au", "Au", "Au", "Au", "Au", "Au", "Au", "Au", "Au", "Au", "Au", "Au", "Au", "Au", "Au", "Au", "Au", "Au", "Au", "Au", "Au", "Au", "Au", "Au", "Au", "Au", "Au", "Au", "Au", "Au", "Au", "Au", "Au", "Au", "Au", "Au", "Au", "Au"], "cell": [[8.748961, -2.91632, 0.0], [2.91632, 8.748961, 0.0], [1.749792, -0.583264, 21.268301]], "positions": [[10.556305, 2.2556, 17.211298], [4.689557, 2.330204, 16.846619], [4.703341, 5.294261, 17.215335], [7.675831, 2.329935, 17.207683], [10.472716, -0.60876, 17.223376], [11.966646, 3.794139, 19.202203], [6.161468, 3.729142, 19.215069], [9.088786, 0.860382, 19.298006], [3.285067, 0.89908, 19.193807], [3.306204, 3.75411, 19.198557], [0.066878, -0.017112, 0.02251], [10.577695, -0.602418, 21.286082], [10.567376, 2.315165, 21.283673], [2.974794, 2.889043, 0.02881], [2.966093, 5.815068, 0.017308], [1.5716, 1.418975, 2.10274], [10.231724, 1.461034, 2.111114], [10.261017, 4.307424, 2.100142], [4.445601, 4.360232, 2.014275], [7.379152, 1.48059, 2.10742], [2.998746, 2.962223, 4.075743], [3.042758, 5.823612, 4.106013], [5.849673, 2.868456, 4.152991], [8.858945, -0.081749, 4.109692], [8.730218, 2.916745, 4.481078], [2.661639, 2.015546, 14.712659], [10.821619, 3.263655, 14.717241], [4.316796, 4.347756, 14.715822], [6.666646, 2.684279, 14.717769], [9.047317, 0.879244, 15.083756], [4.64888, 2.357162, 12.632011], [4.115632, 6.432214, 12.733596], [9.316082, -1.093585, 12.742976], [8.721478, 2.896335, 12.709121], [11.017818, 1.202812, 12.726646], [9.600451, -3.173836, 10.646183], [9.014726, 0.900824, 10.626265], [2.582431, 2.080713, 10.647188], [10.778699, 3.231282, 10.641186], [4.353372, 4.409721, 10.644548], [8.704127, 2.959656, 8.633444], [2.357561, 4.099748, 8.551597], [4.667628, 2.411516, 8.526819], [4.039543, 6.396818, 8.566357], [9.250969, -1.11132, 8.561613], [10.723296, 3.305071, 6.561732], [4.399655, 4.340801, 6.235893], [6.748605, 2.620352, 6.607743], [9.030981, 0.993825, 6.584507], [2.532195, 2.016406, 6.562001], [4.725016, -0.659437, 17.207637], [10.521644, 5.243023, 16.847799], [7.622316, -0.540667, 17.218995], [1.846287, -0.585244, 17.212197], [7.557292, 5.224028, 17.218431], [6.137395, 0.874621, 19.201878], [9.076917, -2.102126, 19.219371], [6.175622, 6.689164, 19.294153], [9.112404, 3.812276, 19.194954], [9.137201, 6.668342, 19.197723], [5.894929, 2.895419, 0.028204], [7.660462, 5.225612, 21.28932], [4.734801, -0.605101, 21.279948], [8.803676, 5.80696, 0.030026], [5.881428, -0.021601, 0.02522], [7.401692, 4.330429, 2.1126], [4.394661, -1.461954, 2.119436], [4.429852, 1.391807, 2.107412], [7.361046, -1.464834, 2.01268], [4.466929, 7.30135, 2.104629], [8.83033, 5.88816, 4.082314], [5.97248, 0.004426, 4.103688], [11.674061, 5.8008, 4.07388], [5.924401, 5.723385, 4.111383], [2.958662, -0.019182, 4.446092], [8.497047, 4.925218, 14.708012], [4.987526, 0.354759, 14.715575], [7.224806, -1.483565, 14.720987], [9.578562, -3.146222, 14.726441], [6.132671, 6.714343, 15.082381], [10.487566, 5.269383, 12.63836], [7.023912, 0.599968, 12.725322], [6.408806, 4.734982, 12.732128], [2.885051, -0.014136, 12.71978], [5.182511, -1.712624, 12.72996], [6.680309, 2.655755, 10.637844], [6.103387, 6.730825, 10.634546], [8.420496, 4.998133, 10.641538], [4.944805, 0.319446, 10.636424], [7.261017, -1.417508, 10.653065], [2.899982, 0.04265, 8.65672], [5.27002, -1.725579, 8.551474], [10.47293, 5.330558, 8.570852], [6.949029, 0.596481, 8.516826], [6.342273, 4.685339, 8.523462], [4.912448, 0.395021, 6.553854], [7.314835, -1.433219, 6.221657], [3.812468, 8.439135, 6.600021], [6.130441, 6.789541, 6.585546], [8.349564, 4.931084, 6.555383]]}}, {"cell": "Σ5(100) twist boundary with one Mn", "site": "interstitial, 11 neighbours at 2.60–3.20 Å and the next at 3.92, +4.2 µB", "energy_from_the_grain_eV": 0.569, "dft_version": "0.2.0", "k_mesh": [4, 4, 2], "energy_eV": -1320251.1731157766, "stress_GPa": [[0.0459, 0.158, 0.0787], [0.158, 0.1084, -0.2925], [0.0787, -0.2925, -0.9589]], "total_site_moment_bohr_magnetons": 4.42, "start_made_by": "relaxation in the learned potential PET-OMat", "start_angstrom": {"symbols": ["Au", "Au", "Au", "Au", "Au", "Au", "Au", "Au", "Au", "Au", "Au", "Au", "Au", "Au", "Au", "Au", "Au", "Au", "Au", "Au", "Au", "Au", "Au", "Au", "Au", "Au", "Au", "Au", "Au", "Au", "Au", "Au", "Au", "Au", "Au", "Au", "Au", "Au", "Au", "Au", "Au", "Au", "Au", "Au", "Au", "Au", "Au", "Au", "Au", "Au", "Au", "Au", "Au", "Au", "Au", "Au", "Au", "Au", "Au", "Au", "Au", "Au", "Au", "Au", "Au", "Au", "Au", "Au", "Au", "Au", "Au", "Au", "Au", "Au", "Au", "Au", "Au", "Au", "Au", "Au", "Au", "Au", "Au", "Au", "Au", "Au", "Au", "Au", "Au", "Au", "Au", "Au", "Au", "Au", "Au", "Au", "Au", "Au", "Au", "Au", "Mn"], "cell": [[8.748961, -2.91632, 0.0], [2.91632, 8.748961, 0.0], [1.749792, -0.583264, 21.268301]], "positions": [[10.597476, 2.176242, 17.165258], [4.675103, 2.292788, 16.893463], [4.741671, 5.232226, 17.25272], [7.6876, 2.237687, 17.22137], [10.468819, -0.702801, 17.233522], [11.978596, 3.693435, 19.202067], [6.177963, 3.631802, 19.218489], [9.118061, 0.770401, 19.281078], [3.297922, 0.79934, 19.181335], [3.312002, 3.66043, 19.181392], [0.07531, -0.131585, 0.003793], [10.585254, -0.728972, 21.269737], [10.598708, 2.178564, 21.263394], [2.976121, 2.786554, 0.002126], [2.987156, 5.696513, -0.001263], [1.540699, 1.304113, 2.057806], [10.23872, 1.312551, 2.095415], [10.292062, 4.181507, 2.069491], [4.48742, 4.2107, 1.972522], [7.427067, 1.281224, 2.103579], [3.032751, 2.767794, 3.983546], [3.063625, 5.632403, 4.016758], [5.925051, 2.702379, 4.065589], [8.861004, -0.262122, 4.210592], [8.847539, 2.789518, 4.383251], [2.659605, 2.10233, 14.728456], [10.794619, 3.356724, 14.737877], [4.271222, 4.436164, 14.743351], [6.613962, 2.774637, 14.80195], [9.028942, 0.879431, 15.104029], [4.623252, 2.433476, 12.653996], [4.097723, 6.543107, 12.737421], [9.299489, -1.020768, 12.791095], [8.682155, 2.970096, 12.783582], [11.006289, 1.263658, 12.802762], [9.668009, -2.991938, 10.728506], [8.999777, 0.988043, 10.745742], [2.609328, 2.204063, 10.624407], [10.770462, 3.232047, 10.807379], [4.41977, 4.528265, 10.614808], [8.753924, 3.020236, 8.769122], [2.356026, 4.137497, 8.58668], [4.689417, 2.578388, 8.593021], [3.873064, 6.64239, 8.684387], [9.205623, -0.979265, 8.737321], [10.831806, 3.106342, 6.544081], [4.247612, 4.091305, 6.171424], [6.905149, 2.969633, 6.623072], [8.941047, 1.052439, 6.633313], [2.12647, 1.976115, 6.431481], [4.744867, -0.753284, 17.18774], [10.511311, 5.214997, 16.873728], [7.638829, -0.611242, 17.240244], [1.842646, -0.668655, 17.215613], [7.563091, 5.122003, 17.228047], [6.140264, 0.779924, 19.196288], [9.087672, -2.204657, 19.21691], [6.198055, 6.614054, 19.287817], [9.148041, 3.704482, 19.16967], [9.145374, 6.568449, 19.181815], [5.930781, 2.76619, -0.011728], [7.686975, 5.090035, 21.238961], [4.759617, -0.711685, 21.250833], [8.828393, 5.673912, 0.01085], [5.919679, -0.153972, -0.009971], [7.428645, 4.140833, 2.066522], [4.445981, -1.646731, 2.024215], [4.470937, 1.271825, 1.999205], [7.400396, -1.618077, 2.042344], [4.505016, 7.142289, 2.010005], [8.896587, 5.661736, 4.061845], [5.901589, -0.179879, 3.998918], [11.774897, 5.58359, 4.083222], [5.979237, 5.555569, 4.054622], [2.920248, -0.087129, 4.213776], [8.460107, 5.003694, 14.706119], [4.925342, 0.403059, 14.758837], [7.165952, -1.447437, 14.738503], [9.569829, -3.055618, 14.767477], [6.10127, 6.734236, 15.075165], [10.457447, 5.361941, 12.660028], [6.995781, 0.711599, 12.870119], [6.324091, 4.807361, 12.791546], [2.879314, 0.079768, 12.738632], [5.115722, -1.617894, 12.73763], [6.647961, 2.715841, 10.703666], [6.052969, 6.851044, 10.558378], [8.229991, 5.046751, 10.761519], [4.807222, 0.446557, 10.594166], [7.170697, -1.204034, 10.812504], [2.908118, -0.066289, 8.193798], [5.260979, -1.599456, 8.669637], [10.350809, 5.395357, 9.058427], [6.875931, 0.78105, 8.628866], [6.148151, 5.243117, 8.008166], [4.816187, 1.097951, 6.246652], [7.044975, -0.964283, 6.404892], [3.077706, 8.745175, 6.794358], [7.228088, 7.09543, 6.01806], [8.850239, 4.995498, 6.730874], [4.648121, 6.810102, 6.01238]]}, "relaxed_by_dft_angstrom": {"symbols": ["Au", "Au", "Au", "Au", "Au", "Au", "Au", "Au", "Au", "Au", "Au", "Au", "Au", "Au", "Au", "Au", "Au", "Au", "Au", "Au", "Au", "Au", "Au", "Au", "Au", "Au", "Au", "Au", "Au", "Au", "Au", "Au", "Au", "Au", "Au", "Au", "Au", "Au", "Au", "Au", "Au", "Au", "Au", "Au", "Au", "Au", "Au", "Au", "Au", "Au", "Au", "Au", "Au", "Au", "Au", "Au", "Au", "Au", "Au", "Au", "Au", "Au", "Au", "Au", "Au", "Au", "Au", "Au", "Au", "Au", "Au", "Au", "Au", "Au", "Au", "Au", "Au", "Au", "Au", "Au", "Au", "Au", "Au", "Au", "Au", "Au", "Au", "Au", "Au", "Au", "Au", "Au", "Au", "Au", "Au", "Au", "Au", "Au", "Au", "Au", "Mn"], "cell": [[8.748961, -2.91632, 0.0], [2.91632, 8.748961, 0.0], [1.749792, -0.583264, 21.268301]], "positions": [[10.601968, 2.177161, 17.163105], [4.678482, 2.287196, 16.893645], [4.750863, 5.227215, 17.248555], [7.688162, 2.230308, 17.220445], [10.466304, -0.705383, 17.228532], [11.985435, 3.683904, 19.201157], [6.177325, 3.622617, 19.214858], [9.11938, 0.764917, 19.275817], [3.298231, 0.796338, 19.175104], [3.312572, 3.655584, 19.175512], [0.06823, -0.131262, 0.00228], [10.57891, -0.728734, 21.262494], [10.597537, 2.176363, 21.260514], [2.97131, 2.788163, 0.000471], [2.983308, 5.689232, 0.001958], [1.543247, 1.307984, 2.05256], [10.227649, 1.311573, 2.097232], [10.28319, 4.178096, 2.077616], [4.485254, 4.215429, 1.972729], [7.415969, 1.301718, 2.103245], [3.01944, 2.780594, 3.989914], [3.068081, 5.636403, 4.024984], [5.909413, 2.725053, 4.075253], [8.848354, -0.263551, 4.206302], [8.845177, 2.784778, 4.373297], [2.66592, 2.08388, 14.72977], [10.785995, 3.355067, 14.729004], [4.251259, 4.432933, 14.743682], [6.610459, 2.800378, 14.806308], [9.029169, 0.887035, 15.101529], [4.628658, 2.434963, 12.659994], [4.095511, 6.53807, 12.745405], [9.30107, -1.017564, 12.79024], [8.673569, 2.972392, 12.792686], [10.998023, 1.25588, 12.793661], [9.66929, -3.000763, 10.723525], [8.995401, 0.99061, 10.744882], [2.61308, 2.189715, 10.62823], [10.768187, 3.233991, 10.80126], [4.40772, 4.524621, 10.623368], [8.752163, 3.016977, 8.771353], [2.362352, 4.135264, 8.592247], [4.703136, 2.582831, 8.590503], [3.893828, 6.647845, 8.677068], [9.212777, -0.977564, 8.733269], [10.823347, 3.113869, 6.5476], [4.250063, 4.079764, 6.184761], [6.919981, 2.932691, 6.623421], [8.96763, 1.051552, 6.632939], [2.113079, 1.940507, 6.419314], [4.745561, -0.764007, 17.191362], [10.519451, 5.212487, 16.872794], [7.637242, -0.615129, 17.23815], [1.845616, -0.672831, 17.21647], [7.570616, 5.111206, 17.229092], [6.14306, 0.772337, 19.198738], [9.087032, -2.211997, 19.210711], [6.197073, 6.602643, 19.291059], [9.152943, 3.699761, 19.169742], [9.149822, 6.561615, 19.187677], [5.932816, 2.769964, -0.015456], [7.688052, 5.089386, 21.239807], [4.754805, -0.709625, 21.244613], [8.833494, 5.672802, 0.012157], [5.921669, -0.149672, -0.00806], [7.429479, 4.156306, 2.065092], [4.444659, -1.631287, 2.016167], [4.465974, 1.284301, 1.997464], [7.398909, -1.614855, 2.040229], [4.490981, 7.153392, 2.001085], [8.88326, 5.679877, 4.070538], [5.911707, -0.164858, 3.996818], [11.76556, 5.59388, 4.078803], [5.968472, 5.570861, 4.039452], [2.933387, -0.097449, 4.180419], [8.468722, 5.019691, 14.704457], [4.942218, 0.403594, 14.763178], [7.177555, -1.441239, 14.730382], [9.569202, -3.063328, 14.763912], [6.101318, 6.735883, 15.079551], [10.464001, 5.36558, 12.647763], [6.990418, 0.713333, 12.861119], [6.324063, 4.81945, 12.789501], [2.88056, 0.075824, 12.745219], [5.115774, -1.618043, 12.73789], [6.648002, 2.732232, 10.703747], [6.056002, 6.846451, 10.566996], [8.245065, 5.046443, 10.757451], [4.818117, 0.447821, 10.599461], [7.173327, -1.212242, 10.803779], [2.918254, -0.002884, 8.281883], [5.260941, -1.608935, 8.665664], [10.36509, 5.395023, 9.039347], [6.888695, 0.769714, 8.637787], [6.150017, 5.210875, 8.041791], [4.794669, 1.104056, 6.240272], [7.034037, -0.948411, 6.407944], [3.072184, 8.736972, 6.775546], [7.226584, 7.10157, 6.033878], [8.832618, 4.977996, 6.729127], [4.64604, 6.809028, 6.022014]]}}], "run_times": ["r²SCAN equation of state in the DFT code (1 atoms): 14 s on 16 vCPUs (Intel Xeon).", "vibrations with the learned potential PET-OMat (108 atoms): 68 s on 16 vCPUs (Intel Xeon).", "search for sites, and vibrations, with the learned potential PET-OMat, 4 runs (96 to 108 atoms): 128 to 274 s each on 16 vCPUs (AMD EPYC).", "r²SCAN relaxation, 3 runs (96 to 108 atoms): 155 to 301 s each on 16 vCPUs (AMD EPYC, Intel Xeon).", "r²SCAN relaxation, 12 runs (96 to 108 atoms): 173 to 1,919 s each on 60 vCPUs (AMD EPYC, Intel Xeon).", "search for the boundary's structure with the learned potential PET-OMat, 3 runs (96 to 100 atoms): 54 to 71 s each on 16 vCPUs (AMD EPYC, Intel Xeon)."]}